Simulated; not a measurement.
{"material": "Re in Ta at 700 K", "family": "solutes at the grain boundaries of liners, plugs and other chip metals", "design": {"metal": "Ta", "solute": "Re", "kelvin": 700}, "subject": "A solute's segregation to high-angle grain boundaries of a metal", "method": "The DFT code: r²SCAN with PAW at 420 eV and Gaussian smearing of 0.2 eV, extrapolated to none, with spin where the host is Co, and a starting spin on solutes that may keep one. One solute lies in a crystal of 96 to 128 atoms, or at one of three high-angle boundaries in a periodic bicrystal of 80 to 112. The learned potential PET-OMat (or PET-MAD, for Ti, and for O and F in Co, Mo and W) picks up to four sites at each, and DFT relaxes them. The boundaries' widths, the harmonic vibrations and the thermal expansion come from such a potential. White and Coghlan's isotherm combines the sites. Each energy is corrected, from DFT's stress, for the strain that the cell would release if the grain could swell or the boundary widen. The boundary's stiffness is the potential's.", "check_against_measurements": {"summary": "No usable free energy of one solute was found measured in any of these metals, so the checks are on others. On fourteen pairs in Cu, Ni, Al, Pt and Nb, the change between two solutes was 0.28 eV off, against 0.46 for predicting no change, and on ten in Fe it was 0.55 against 0.35, mostly since P and S were 1.1 and 0.7 eV too strong, with nearly every large change in the right direction. The measured values were about 0.6 of ours, so the error grows with the strength. Four pairs in hcp metals were checked, which is too few for a verdict. Ca and Y in Mg (−0.37 and −0.25 eV) were near the −0.32 and −0.27 that we derived from single boundaries' profiles (Mouhib 2024, whose own value from the peak is about −0.16, and Robson 2016). Co and Cr in Zr were too strong by 1.2 and 0.5 eV, against tracer diffusion's −0.07 and 0 (Corvalán Moya 2007), and the cause is unchecked. In an as-grown Ru film, which needn't be at equilibrium, one impurity that segregates in our calculation wasn't enriched at the boundaries (Wang and co-workers). Nothing checks the deepest site or the added volume, and the clean boundaries' energies, which the reports print, failed a check against hot metals, by threefold in W and Mo.", "properties": {"free energy of segregation to the boundaries": {"bar": "unchecked", "least_change_taken_as_resolved": "0.7 eV"}}, "failed": {"a clean boundary's energy": "an error in a change of 0.60 in the logarithm, against a bar of 0.30 and 0.50 for predicting no change"}}, "limits": "Three ordered boundaries stand for a polycrystal's. The sites fill independently, so solutes neither attract nor repel one another, beyond their own images 5 to 10 Å away. Whether the solute would dissolve or precipitate isn't tested. A site is set aside if the boundary rebuilds around it and stays so without the solute. In the small cell one grain can slide about 1 Å towards a solute. Such sites are kept, and their number is rough. A solute with no preference comes out near −0.05 eV, since the sites that are counted can make several monolayers. The boundaries in Ti, hcp Co and Au include twins or other boundaries of low energy, since some that are more general rebuild in the potential. r²SCAN in the DFT code gives hcp Co a fault of −75 mJ/m², against a measured 27 (Korner 1983), and magnetises Pd, which is held nonmagnetic here. The causes are unchecked. A solute with spin starts from one state in each cell, and no lower one is sought. In test cells of non-magnetic metals, of which only Cu's had a grain boundary, other starts lowered none by more than 0.13 eV, except Co in Au (0.7 eV). At the twist boundaries of Ti and hcp Co, the k-mesh lacks some of the cell's symmetry along its long axis, which the DFT code may warn of. The effect wasn't measured.", "values": [{"property": "volume that one dissolved atom adds", "value": -4.398, "unit": "Å³"}, {"property": "free energy of segregation to the boundaries", "value": -0.111, "unit": "eV"}, {"property": "segregation energy at the deepest site that was calculated", "value": -0.033, "unit": "eV"}], "free_energy_of_segregation_eV_by_kelvin": {"400": -0.047, "500": -0.067, "600": -0.089, "700": -0.111, "800": -0.134, "900": -0.158}, "report": "Ta is bcc here, with a = 3.305 Å and a bulk modulus of 202 GPa.\nIn the grain, Re (in place of one Ta, 14 neighbours at 2.79–3.33 Å and the next at 4.67) changes the volume by -4.40 Å³, or -24% of one Ta atom's. The learned potential PET-OMat relaxed that cell, and r²SCAN's forces on it were too small to ask for a further step.\nThe energy to move one Re from the grain to each site, without vibrations, so that a negative one attracts it. The learned potential PET-OMat picked and first relaxed these sites, and r²SCAN in the DFT code relaxed them further wherever its forces asked for that. A site's number names a place in that clean boundary, and is the same for every solute in this metal. Its count can take in other sites that are nearly alike.\n  Σ11(332) tilt, clean 1.24 J/m² at 0 K:\n    +0.07 eV, counted as 15.6 sites/nm² (in place of one Ta, 0.0 Å from site 5, 14 neighbours at 2.61–3.57 Å and the next at 4.51)\n    +0.09 eV, counted as 15.6 sites/nm² (in place of one Ta, 0.0 Å from site 7, 14 neighbours at 2.70–3.40 Å and the next at 4.44)\n  Σ5(310) tilt, clean 1.55 J/m² at 0 K:\n    +0.05 eV, counted as 11.6 sites/nm² (in place of one Ta, 0.0 Å from site 4, with like sites only 2.81 Å apart, 14 neighbours at 2.70–3.48 Å and the next at 4.54), with an unstable mode in the potential\n    +0.08 eV, counted as 11.6 sites/nm² (in place of one Ta, 0.1 Å from site 2, 13 neighbours at 2.59–3.41 Å and the next at 4.51)\n    +0.16 eV, counted as 11.6 sites/nm² (in place of one Ta, 0.1 Å from site 3, 8 neighbours at 2.73–2.80 Å and the next at 3.29)\n  Σ5(210) tilt, clean 1.50 J/m² at 0 K:\n    -0.03 eV, counted as 8.2 sites/nm² (in place of one Ta, 0.1 Å from site 4, 8 neighbours at 2.62–2.85 Å and the next at 3.19)\n    +0.16 eV, counted as 8.2 sites/nm² (in place of one Ta, 0.0 Å from site 8, 8 neighbours at 2.68–2.85 Å and the next at 3.29)\n    +0.18 eV, counted as 4.1 sites/nm² (in place of one Ta, 0.1 Å from site 2, 12 neighbours at 2.64–3.33 Å and the next at 4.40)\nTo the three boundaries together, at 700 K and a quarter of a monolayer, the free energy of segregation is -0.11 eV. It would be +0.01 without the vibrations and thermal expansion, which are the learned potential's, on the structures that it relaxed.", "cells": [{"cell": "clean grain", "k_mesh": [4, 4, 4], "energy_eV": -1272872.4726593425, "stress_GPa": [[-0.051, 0.0, -0.0], [0.0, -0.051, 0.0], [-0.0, 0.0, -0.051]], "total_site_moment_bohr_magnetons": 0.0, "start_made_by": "the ideal lattice", "start_angstrom": {"symbols": ["Ta", "Ta", "Ta", "Ta", "Ta", "Ta", "Ta", "Ta", "Ta", "Ta", "Ta", "Ta", "Ta", "Ta", "Ta", "Ta", "Ta", "Ta", "Ta", "Ta", "Ta", "Ta", "Ta", "Ta", "Ta", "Ta", "Ta", "Ta", "Ta", "Ta", "Ta", "Ta", "Ta", "Ta", "Ta", "Ta", "Ta", "Ta", "Ta", "Ta", "Ta", "Ta", "Ta", "Ta", "Ta", "Ta", "Ta", "Ta", "Ta", "Ta", "Ta", "Ta", "Ta", "Ta", "Ta", "Ta", "Ta", "Ta", "Ta", "Ta", "Ta", "Ta", "Ta", "Ta", "Ta", "Ta", "Ta", "Ta", "Ta", "Ta", "Ta", "Ta", "Ta", "Ta", "Ta", "Ta", "Ta", "Ta", "Ta", "Ta", "Ta", "Ta", "Ta", "Ta", "Ta", "Ta", "Ta", "Ta", "Ta", "Ta", "Ta", "Ta", "Ta", "Ta", "Ta", "Ta", "Ta", "Ta", "Ta", "Ta", "Ta", "Ta", "Ta", "Ta", "Ta", "Ta", "Ta", "Ta", "Ta", "Ta", "Ta", "Ta", "Ta", "Ta", "Ta", "Ta", "Ta", "Ta", "Ta", "Ta", "Ta", "Ta", "Ta", "Ta", "Ta", "Ta", "Ta", "Ta"], "cell": [[13.2208, 0.0, 0.0], [0.0, 13.2208, 0.0], [0.0, 0.0, 13.2208]], "positions": [[0.0, 0.0, 0.0], [1.6526, 1.6526, 1.6526], [0.0, 0.0, 3.3052], [1.6526, 1.6526, 4.9578], [0.0, 0.0, 6.6104], [1.6526, 1.6526, 8.263], [0.0, 0.0, 9.9156], [1.6526, 1.6526, 11.5682], [0.0, 3.3052, 0.0], [1.6526, 4.9578, 1.6526], [0.0, 3.3052, 3.3052], [1.6526, 4.9578, 4.9578], [0.0, 3.3052, 6.6104], [1.6526, 4.9578, 8.263], [0.0, 3.3052, 9.9156], [1.6526, 4.9578, 11.5682], [0.0, 6.6104, 0.0], [1.6526, 8.263, 1.6526], [0.0, 6.6104, 3.3052], [1.6526, 8.263, 4.9578], [0.0, 6.6104, 6.6104], [1.6526, 8.263, 8.263], [0.0, 6.6104, 9.9156], [1.6526, 8.263, 11.5682], [0.0, 9.9156, 0.0], [1.6526, 11.5682, 1.6526], [0.0, 9.9156, 3.3052], [1.6526, 11.5682, 4.9578], [0.0, 9.9156, 6.6104], [1.6526, 11.5682, 8.263], [0.0, 9.9156, 9.9156], [1.6526, 11.5682, 11.5682], [3.3052, 0.0, 0.0], [4.9578, 1.6526, 1.6526], [3.3052, 0.0, 3.3052], [4.9578, 1.6526, 4.9578], [3.3052, 0.0, 6.6104], [4.9578, 1.6526, 8.263], [3.3052, 0.0, 9.9156], [4.9578, 1.6526, 11.5682], [3.3052, 3.3052, 0.0], [4.9578, 4.9578, 1.6526], [3.3052, 3.3052, 3.3052], [4.9578, 4.9578, 4.9578], [3.3052, 3.3052, 6.6104], [4.9578, 4.9578, 8.263], [3.3052, 3.3052, 9.9156], [4.9578, 4.9578, 11.5682], [3.3052, 6.6104, 0.0], [4.9578, 8.263, 1.6526], [3.3052, 6.6104, 3.3052], [4.9578, 8.263, 4.9578], [3.3052, 6.6104, 6.6104], [4.9578, 8.263, 8.263], [3.3052, 6.6104, 9.9156], [4.9578, 8.263, 11.5682], [3.3052, 9.9156, 0.0], [4.9578, 11.5682, 1.6526], [3.3052, 9.9156, 3.3052], [4.9578, 11.5682, 4.9578], [3.3052, 9.9156, 6.6104], [4.9578, 11.5682, 8.263], [3.3052, 9.9156, 9.9156], [4.9578, 11.5682, 11.5682], [6.6104, 0.0, 0.0], [8.263, 1.6526, 1.6526], [6.6104, 0.0, 3.3052], [8.263, 1.6526, 4.9578], [6.6104, 0.0, 6.6104], [8.263, 1.6526, 8.263], [6.6104, 0.0, 9.9156], [8.263, 1.6526, 11.5682], [6.6104, 3.3052, 0.0], [8.263, 4.9578, 1.6526], [6.6104, 3.3052, 3.3052], [8.263, 4.9578, 4.9578], [6.6104, 3.3052, 6.6104], [8.263, 4.9578, 8.263], [6.6104, 3.3052, 9.9156], [8.263, 4.9578, 11.5682], [6.6104, 6.6104, 0.0], [8.263, 8.263, 1.6526], [6.6104, 6.6104, 3.3052], [8.263, 8.263, 4.9578], [6.6104, 6.6104, 6.6104], [8.263, 8.263, 8.263], [6.6104, 6.6104, 9.9156], [8.263, 8.263, 11.5682], [6.6104, 9.9156, 0.0], [8.263, 11.5682, 1.6526], [6.6104, 9.9156, 3.3052], [8.263, 11.5682, 4.9578], [6.6104, 9.9156, 6.6104], [8.263, 11.5682, 8.263], [6.6104, 9.9156, 9.9156], [8.263, 11.5682, 11.5682], [9.9156, 0.0, 0.0], [11.5682, 1.6526, 1.6526], [9.9156, 0.0, 3.3052], [11.5682, 1.6526, 4.9578], [9.9156, 0.0, 6.6104], [11.5682, 1.6526, 8.263], [9.9156, 0.0, 9.9156], [11.5682, 1.6526, 11.5682], [9.9156, 3.3052, 0.0], [11.5682, 4.9578, 1.6526], [9.9156, 3.3052, 3.3052], [11.5682, 4.9578, 4.9578], [9.9156, 3.3052, 6.6104], [11.5682, 4.9578, 8.263], [9.9156, 3.3052, 9.9156], [11.5682, 4.9578, 11.5682], [9.9156, 6.6104, 0.0], [11.5682, 8.263, 1.6526], [9.9156, 6.6104, 3.3052], [11.5682, 8.263, 4.9578], [9.9156, 6.6104, 6.6104], [11.5682, 8.263, 8.263], [9.9156, 6.6104, 9.9156], [11.5682, 8.263, 11.5682], [9.9156, 9.9156, 0.0], [11.5682, 11.5682, 1.6526], [9.9156, 9.9156, 3.3052], [11.5682, 11.5682, 4.9578], [9.9156, 9.9156, 6.6104], [11.5682, 11.5682, 8.263], [9.9156, 9.9156, 9.9156], [11.5682, 11.5682, 11.5682]]}, "relaxed_by_dft_angstrom": {"symbols": ["Ta", "Ta", "Ta", "Ta", "Ta", "Ta", "Ta", "Ta", "Ta", "Ta", "Ta", "Ta", "Ta", "Ta", "Ta", "Ta", "Ta", "Ta", "Ta", "Ta", "Ta", "Ta", "Ta", "Ta", "Ta", "Ta", "Ta", "Ta", "Ta", "Ta", "Ta", "Ta", "Ta", "Ta", "Ta", "Ta", "Ta", "Ta", "Ta", "Ta", "Ta", "Ta", "Ta", "Ta", "Ta", "Ta", "Ta", "Ta", "Ta", "Ta", "Ta", "Ta", "Ta", "Ta", "Ta", "Ta", "Ta", "Ta", "Ta", "Ta", "Ta", "Ta", "Ta", "Ta", "Ta", "Ta", "Ta", "Ta", "Ta", "Ta", "Ta", "Ta", "Ta", "Ta", "Ta", "Ta", "Ta", "Ta", "Ta", "Ta", "Ta", "Ta", "Ta", "Ta", "Ta", "Ta", "Ta", "Ta", "Ta", "Ta", "Ta", "Ta", "Ta", "Ta", "Ta", "Ta", "Ta", "Ta", "Ta", "Ta", "Ta", "Ta", "Ta", "Ta", "Ta", "Ta", "Ta", "Ta", "Ta", "Ta", "Ta", "Ta", "Ta", "Ta", "Ta", "Ta", "Ta", "Ta", "Ta", "Ta", "Ta", "Ta", "Ta", "Ta", "Ta", "Ta", "Ta", "Ta"], "cell": [[13.2208, 0.0, 0.0], [0.0, 13.2208, 0.0], [0.0, 0.0, 13.2208]], "positions": [[-0.0, -0.0, -0.0], [1.6526, 1.6526, 1.6526], [-0.0, -0.0, 3.3052], [1.6526, 1.6526, 4.9578], [-0.0, -0.0, 6.6104], [1.6526, 1.6526, 8.263], [-0.0, -0.0, 9.9156], [1.6526, 1.6526, 11.5682], [-0.0, 3.3052, -0.0], [1.6526, 4.9578, 1.6526], [-0.0, 3.3052, 3.3052], [1.6526, 4.9578, 4.9578], [-0.0, 3.3052, 6.6104], [1.6526, 4.9578, 8.263], [-0.0, 3.3052, 9.9156], [1.6526, 4.9578, 11.5682], [-0.0, 6.6104, -0.0], [1.6526, 8.263, 1.6526], [-0.0, 6.6104, 3.3052], [1.6526, 8.263, 4.9578], [-0.0, 6.6104, 6.6104], [1.6526, 8.263, 8.263], [-0.0, 6.6104, 9.9156], [1.6526, 8.263, 11.5682], [-0.0, 9.9156, -0.0], [1.6526, 11.5682, 1.6526], [-0.0, 9.9156, 3.3052], [1.6526, 11.5682, 4.9578], [-0.0, 9.9156, 6.6104], [1.6526, 11.5682, 8.263], [-0.0, 9.9156, 9.9156], [1.6526, 11.5682, 11.5682], [3.3052, -0.0, -0.0], [4.9578, 1.6526, 1.6526], [3.3052, -0.0, 3.3052], [4.9578, 1.6526, 4.9578], [3.3052, -0.0, 6.6104], [4.9578, 1.6526, 8.263], [3.3052, -0.0, 9.9156], [4.9578, 1.6526, 11.5682], [3.3052, 3.3052, -0.0], [4.9578, 4.9578, 1.6526], [3.3052, 3.3052, 3.3052], [4.9578, 4.9578, 4.9578], [3.3052, 3.3052, 6.6104], [4.9578, 4.9578, 8.263], [3.3052, 3.3052, 9.9156], [4.9578, 4.9578, 11.5682], [3.3052, 6.6104, -0.0], [4.9578, 8.263, 1.6526], [3.3052, 6.6104, 3.3052], [4.9578, 8.263, 4.9578], [3.3052, 6.6104, 6.6104], [4.9578, 8.263, 8.263], [3.3052, 6.6104, 9.9156], [4.9578, 8.263, 11.5682], [3.3052, 9.9156, -0.0], [4.9578, 11.5682, 1.6526], [3.3052, 9.9156, 3.3052], [4.9578, 11.5682, 4.9578], [3.3052, 9.9156, 6.6104], [4.9578, 11.5682, 8.263], [3.3052, 9.9156, 9.9156], [4.9578, 11.5682, 11.5682], [6.6104, -0.0, -0.0], [8.263, 1.6526, 1.6526], [6.6104, -0.0, 3.3052], [8.263, 1.6526, 4.9578], [6.6104, -0.0, 6.6104], [8.263, 1.6526, 8.263], [6.6104, -0.0, 9.9156], [8.263, 1.6526, 11.5682], [6.6104, 3.3052, -0.0], [8.263, 4.9578, 1.6526], [6.6104, 3.3052, 3.3052], [8.263, 4.9578, 4.9578], [6.6104, 3.3052, 6.6104], [8.263, 4.9578, 8.263], [6.6104, 3.3052, 9.9156], [8.263, 4.9578, 11.5682], [6.6104, 6.6104, -0.0], [8.263, 8.263, 1.6526], [6.6104, 6.6104, 3.3052], [8.263, 8.263, 4.9578], [6.6104, 6.6104, 6.6104], [8.263, 8.263, 8.263], [6.6104, 6.6104, 9.9156], [8.263, 8.263, 11.5682], [6.6104, 9.9156, -0.0], [8.263, 11.5682, 1.6526], [6.6104, 9.9156, 3.3052], [8.263, 11.5682, 4.9578], [6.6104, 9.9156, 6.6104], [8.263, 11.5682, 8.263], [6.6104, 9.9156, 9.9156], [8.263, 11.5682, 11.5682], [9.9156, -0.0, -0.0], [11.5682, 1.6526, 1.6526], [9.9156, -0.0, 3.3052], [11.5682, 1.6526, 4.9578], [9.9156, -0.0, 6.6104], [11.5682, 1.6526, 8.263], [9.9156, -0.0, 9.9156], [11.5682, 1.6526, 11.5682], [9.9156, 3.3052, -0.0], [11.5682, 4.9578, 1.6526], [9.9156, 3.3052, 3.3052], [11.5682, 4.9578, 4.9578], [9.9156, 3.3052, 6.6104], [11.5682, 4.9578, 8.263], [9.9156, 3.3052, 9.9156], [11.5682, 4.9578, 11.5682], [9.9156, 6.6104, -0.0], [11.5682, 8.263, 1.6526], [9.9156, 6.6104, 3.3052], [11.5682, 8.263, 4.9578], [9.9156, 6.6104, 6.6104], [11.5682, 8.263, 8.263], [9.9156, 6.6104, 9.9156], [11.5682, 8.263, 11.5682], [9.9156, 9.9156, -0.0], [11.5682, 11.5682, 1.6526], [9.9156, 9.9156, 3.3052], [11.5682, 11.5682, 4.9578], [9.9156, 9.9156, 6.6104], [11.5682, 11.5682, 8.263], [9.9156, 9.9156, 9.9156], [11.5682, 11.5682, 11.5682]]}}, {"cell": "grain with one Re", "site": "in place of one Ta, 14 neighbours at 2.79–3.33 Å and the next at 4.67", "energy_from_the_grain_eV": 0.0, "k_mesh": [4, 4, 4], "energy_eV": -1273810.088880723, "stress_GPa": [[0.334, -0.0, -0.0], [-0.0, 0.334, -0.0], [-0.0, -0.0, 0.334]], "total_site_moment_bohr_magnetons": 0.0, "start_made_by": "relaxation in the learned potential PET-OMat", "start_angstrom": {"symbols": ["Re", "Ta", "Ta", "Ta", "Ta", "Ta", "Ta", "Ta", "Ta", "Ta", "Ta", "Ta", "Ta", "Ta", "Ta", "Ta", "Ta", "Ta", "Ta", "Ta", "Ta", "Ta", "Ta", "Ta", "Ta", "Ta", "Ta", "Ta", "Ta", "Ta", "Ta", "Ta", "Ta", "Ta", "Ta", "Ta", "Ta", "Ta", "Ta", "Ta", "Ta", "Ta", "Ta", "Ta", "Ta", "Ta", "Ta", "Ta", "Ta", "Ta", "Ta", "Ta", "Ta", "Ta", "Ta", "Ta", "Ta", "Ta", "Ta", "Ta", "Ta", "Ta", "Ta", "Ta", "Ta", "Ta", "Ta", "Ta", "Ta", "Ta", "Ta", "Ta", "Ta", "Ta", "Ta", "Ta", "Ta", "Ta", "Ta", "Ta", "Ta", "Ta", "Ta", "Ta", "Ta", "Ta", "Ta", "Ta", "Ta", "Ta", "Ta", "Ta", "Ta", "Ta", "Ta", "Ta", "Ta", "Ta", "Ta", "Ta", "Ta", "Ta", "Ta", "Ta", "Ta", "Ta", "Ta", "Ta", "Ta", "Ta", "Ta", "Ta", "Ta", "Ta", "Ta", "Ta", "Ta", "Ta", "Ta", "Ta", "Ta", "Ta", "Ta", "Ta", "Ta", "Ta", "Ta", "Ta"], "cell": [[13.2208, 0.0, 0.0], [0.0, 13.2208, 0.0], [0.0, 0.0, 13.2208]], "positions": [[0.000457, 0.001355, 0.004553], [1.613781, 1.614679, 1.617876], [0.000457, 0.001355, 3.337176], [1.655164, 1.656062, 4.954216], [0.000457, 0.001355, 6.614953], [1.655164, 1.656062, 8.275689], [0.000457, 0.001355, 9.892729], [1.613781, 1.614679, 11.612029], [0.000457, 3.333979, 0.004553], [1.655164, 4.951019, 1.65926], [0.000457, 3.30068, 3.303877], [1.652813, 4.958851, 4.962048], [0.000457, 3.301731, 6.614953], [1.652813, 4.958851, 8.267857], [0.000457, 3.30068, 9.926029], [1.655164, 4.951019, 11.570646], [0.000457, 6.611755, 0.004553], [1.655164, 8.272492, 1.65926], [0.000457, 6.611755, 3.304928], [1.652813, 8.26466, 4.962048], [0.000457, 6.611755, 6.614953], [1.652813, 8.26466, 8.267857], [0.000457, 6.611755, 9.924977], [1.655164, 8.272492, 11.570646], [0.000457, 9.889532, 0.004553], [1.613781, 11.608832, 1.617876], [0.000457, 9.922831, 3.303877], [1.655164, 11.567449, 4.954216], [0.000457, 9.92178, 6.614953], [1.655164, 11.567449, 8.275689], [0.000457, 9.922831, 9.926029], [1.613781, 11.608832, 11.612029], [3.333081, 0.001355, 0.004553], [4.950121, 1.656062, 1.65926], [3.299781, 0.001355, 3.303877], [4.957953, 1.653711, 4.962048], [3.300833, 0.001355, 6.614953], [4.957953, 1.653711, 8.267857], [3.299781, 0.001355, 9.926029], [4.950121, 1.656062, 11.570646], [3.299781, 3.30068, 0.004553], [4.957953, 4.958851, 1.656908], [3.298121, 3.299019, 3.302216], [4.957615, 4.958513, 4.96171], [3.30365, 3.304548, 6.614953], [4.957615, 4.958513, 8.268195], [3.298121, 3.299019, 9.927689], [4.957953, 4.958851, 11.572997], [3.300833, 6.611755, 0.004553], [4.957953, 8.26466, 1.656908], [3.30365, 6.611755, 3.307746], [4.957615, 8.264998, 4.96171], [3.308277, 6.611755, 6.614953], [4.957615, 8.264998, 8.268195], [3.30365, 6.611755, 9.92216], [4.957953, 8.26466, 11.572997], [3.299781, 9.922831, 0.004553], [4.950121, 11.567449, 1.65926], [3.298121, 9.924492, 3.302216], [4.957953, 11.5698, 4.962048], [3.30365, 9.918963, 6.614953], [4.957953, 11.5698, 8.267857], [3.298121, 9.924492, 9.927689], [4.950121, 11.567449, 11.570646], [6.610857, 0.001355, 0.004553], [8.271594, 1.656062, 1.65926], [6.610857, 0.001355, 3.304928], [8.263762, 1.653711, 4.962048], [6.610857, 0.001355, 6.614953], [8.263762, 1.653711, 8.267857], [6.610857, 0.001355, 9.924977], [8.271594, 1.656062, 11.570646], [6.610857, 3.301731, 0.004553], [8.263762, 4.958851, 1.656908], [6.610857, 3.304548, 3.307746], [8.2641, 4.958513, 4.96171], [6.610857, 3.309175, 6.614953], [8.2641, 4.958513, 8.268195], [6.610857, 3.304548, 9.92216], [8.263762, 4.958851, 11.572997], [6.610857, 6.611755, 0.004553], [8.263762, 8.26466, 1.656908], [6.610857, 6.611755, 3.312373], [8.2641, 8.264998, 4.96171], [6.610857, 6.611755, 6.614953], [8.2641, 8.264998, 8.268195], [6.610857, 6.611755, 9.917533], [8.263762, 8.26466, 11.572997], [6.610857, 9.92178, 0.004553], [8.271594, 11.567449, 1.65926], [6.610857, 9.918963, 3.307746], [8.263762, 11.5698, 4.962048], [6.610857, 9.914336, 6.614953], [8.263762, 11.5698, 8.267857], [6.610857, 9.918963, 9.92216], [8.271594, 11.567449, 11.570646], [9.888634, 0.001355, 0.004553], [11.607933, 1.614679, 1.617876], [9.921933, 0.001355, 3.303877], [11.56655, 1.656062, 4.954216], [9.920882, 0.001355, 6.614953], [11.56655, 1.656062, 8.275689], [9.921933, 0.001355, 9.926029], [11.607933, 1.614679, 11.612029], [9.921933, 3.30068, 0.004553], [11.56655, 4.951019, 1.65926], [9.923594, 3.299019, 3.302216], [11.568902, 4.958851, 4.962048], [9.918064, 3.304548, 6.614953], [11.568902, 4.958851, 8.267857], [9.923594, 3.299019, 9.927689], [11.56655, 4.951019, 11.570646], [9.920882, 6.611755, 0.004553], [11.56655, 8.272492, 1.65926], [9.918064, 6.611755, 3.307746], [11.568902, 8.26466, 4.962048], [9.913437, 6.611755, 6.614953], [11.568902, 8.26466, 8.267857], [9.918064, 6.611755, 9.92216], [11.56655, 8.272492, 11.570646], [9.921933, 9.922831, 0.004553], [11.607933, 11.608832, 1.617876], [9.923594, 9.924492, 3.302216], [11.56655, 11.567449, 4.954216], [9.918064, 9.918963, 6.614953], [11.56655, 11.567449, 8.275689], [9.923594, 9.924492, 9.927689], [11.607933, 11.608832, 11.612029]]}, "relaxed_by_dft_angstrom": {"symbols": ["Re", "Ta", "Ta", "Ta", "Ta", "Ta", "Ta", "Ta", "Ta", "Ta", "Ta", "Ta", "Ta", "Ta", "Ta", "Ta", "Ta", "Ta", "Ta", "Ta", "Ta", "Ta", "Ta", "Ta", "Ta", "Ta", "Ta", "Ta", "Ta", "Ta", "Ta", "Ta", "Ta", "Ta", "Ta", "Ta", "Ta", "Ta", "Ta", "Ta", "Ta", "Ta", "Ta", "Ta", "Ta", "Ta", "Ta", "Ta", "Ta", "Ta", "Ta", "Ta", "Ta", "Ta", "Ta", "Ta", "Ta", "Ta", "Ta", "Ta", "Ta", "Ta", "Ta", "Ta", "Ta", "Ta", "Ta", "Ta", "Ta", "Ta", "Ta", "Ta", "Ta", "Ta", "Ta", "Ta", "Ta", "Ta", "Ta", "Ta", "Ta", "Ta", "Ta", "Ta", "Ta", "Ta", "Ta", "Ta", "Ta", "Ta", "Ta", "Ta", "Ta", "Ta", "Ta", "Ta", "Ta", "Ta", "Ta", "Ta", "Ta", "Ta", "Ta", "Ta", "Ta", "Ta", "Ta", "Ta", "Ta", "Ta", "Ta", "Ta", "Ta", "Ta", "Ta", "Ta", "Ta", "Ta", "Ta", "Ta", "Ta", "Ta", "Ta", "Ta", "Ta", "Ta", "Ta", "Ta"], "cell": [[13.2208, 0.0, 0.0], [0.0, 13.2208, 0.0], [0.0, 0.0, 13.2208]], "positions": [[0.000457, 0.001355, 0.004553], [1.613781, 1.614679, 1.617876], [0.000457, 0.001355, 3.337176], [1.655164, 1.656062, 4.954216], [0.000457, 0.001355, 6.614953], [1.655164, 1.656062, 8.275689], [0.000457, 0.001355, 9.892729], [1.613781, 1.614679, 11.612029], [0.000457, 3.333979, 0.004553], [1.655164, 4.951019, 1.65926], [0.000457, 3.30068, 3.303877], [1.652813, 4.958851, 4.962048], [0.000457, 3.301731, 6.614953], [1.652813, 4.958851, 8.267857], [0.000457, 3.30068, 9.926029], [1.655164, 4.951019, 11.570646], [0.000457, 6.611755, 0.004553], [1.655164, 8.272492, 1.65926], [0.000457, 6.611755, 3.304928], [1.652813, 8.26466, 4.962048], [0.000457, 6.611755, 6.614953], [1.652813, 8.26466, 8.267857], [0.000457, 6.611755, 9.924977], [1.655164, 8.272492, 11.570646], [0.000457, 9.889532, 0.004553], [1.613781, 11.608832, 1.617876], [0.000457, 9.922831, 3.303877], [1.655164, 11.567449, 4.954216], [0.000457, 9.92178, 6.614953], [1.655164, 11.567449, 8.275689], [0.000457, 9.922831, 9.926029], [1.613781, 11.608832, 11.612029], [3.333081, 0.001355, 0.004553], [4.950121, 1.656062, 1.65926], [3.299781, 0.001355, 3.303877], [4.957953, 1.653711, 4.962048], [3.300833, 0.001355, 6.614953], [4.957953, 1.653711, 8.267857], [3.299781, 0.001355, 9.926029], [4.950121, 1.656062, 11.570646], [3.299781, 3.30068, 0.004553], [4.957953, 4.958851, 1.656908], [3.298121, 3.299019, 3.302216], [4.957615, 4.958513, 4.96171], [3.30365, 3.304548, 6.614953], [4.957615, 4.958513, 8.268195], [3.298121, 3.299019, 9.927689], [4.957953, 4.958851, 11.572997], [3.300833, 6.611755, 0.004553], [4.957953, 8.26466, 1.656908], [3.30365, 6.611755, 3.307746], [4.957615, 8.264998, 4.96171], [3.308277, 6.611755, 6.614953], [4.957615, 8.264998, 8.268195], [3.30365, 6.611755, 9.92216], [4.957953, 8.26466, 11.572997], [3.299781, 9.922831, 0.004553], [4.950121, 11.567449, 1.65926], [3.298121, 9.924492, 3.302216], [4.957953, 11.5698, 4.962048], [3.30365, 9.918963, 6.614953], [4.957953, 11.5698, 8.267857], [3.298121, 9.924492, 9.927689], [4.950121, 11.567449, 11.570646], [6.610857, 0.001355, 0.004553], [8.271594, 1.656062, 1.65926], [6.610857, 0.001355, 3.304928], [8.263762, 1.653711, 4.962048], [6.610857, 0.001355, 6.614953], [8.263762, 1.653711, 8.267857], [6.610857, 0.001355, 9.924977], [8.271594, 1.656062, 11.570646], [6.610857, 3.301731, 0.004553], [8.263762, 4.958851, 1.656908], [6.610857, 3.304548, 3.307746], [8.2641, 4.958513, 4.96171], [6.610857, 3.309175, 6.614953], [8.2641, 4.958513, 8.268195], [6.610857, 3.304548, 9.92216], [8.263762, 4.958851, 11.572997], [6.610857, 6.611755, 0.004553], [8.263762, 8.26466, 1.656908], [6.610857, 6.611755, 3.312373], [8.2641, 8.264998, 4.96171], [6.610857, 6.611755, 6.614953], [8.2641, 8.264998, 8.268195], [6.610857, 6.611755, 9.917533], [8.263762, 8.26466, 11.572997], [6.610857, 9.92178, 0.004553], [8.271594, 11.567449, 1.65926], [6.610857, 9.918963, 3.307746], [8.263762, 11.5698, 4.962048], [6.610857, 9.914336, 6.614953], [8.263762, 11.5698, 8.267857], [6.610857, 9.918963, 9.92216], [8.271594, 11.567449, 11.570646], [9.888634, 0.001355, 0.004553], [11.607934, 1.614679, 1.617876], [9.921933, 0.001355, 3.303877], [11.56655, 1.656062, 4.954216], [9.920882, 0.001355, 6.614953], [11.56655, 1.656062, 8.275689], [9.921933, 0.001355, 9.926029], [11.607934, 1.614679, 11.612029], [9.921933, 3.30068, 0.004553], [11.56655, 4.951019, 1.65926], [9.923594, 3.299019, 3.302216], [11.568902, 4.958851, 4.962048], [9.918064, 3.304548, 6.614953], [11.568902, 4.958851, 8.267857], [9.923594, 3.299019, 9.927689], [11.56655, 4.951019, 11.570646], [9.920882, 6.611755, 0.004553], [11.56655, 8.272492, 1.65926], [9.918064, 6.611755, 3.307746], [11.568902, 8.26466, 4.962048], [9.913437, 6.611755, 6.614953], [11.568902, 8.26466, 8.267857], [9.918064, 6.611755, 9.92216], [11.56655, 8.272492, 11.570646], [9.921933, 9.922831, 0.004553], [11.607934, 11.608832, 1.617876], [9.923594, 9.924492, 3.302216], [11.56655, 11.567449, 4.954216], [9.918064, 9.918963, 6.614953], [11.56655, 11.567449, 8.275689], [9.923594, 9.924492, 9.927689], [11.607934, 11.608832, 11.612029]]}}, {"cell": "clean Σ11(332) tilt boundary", "k_mesh": [4, 6, 1], "energy_eV": -795537.3763485311, "stress_GPa": [[-1.1712, 0.0, -0.0], [0.0, -0.2354, -0.0], [-0.0, -0.0, 0.5971]], "total_site_moment_bohr_magnetons": 0.0, "start_made_by": "relaxation in the learned potential PET-OMat", "start_angstrom": {"symbols": ["Ta", "Ta", "Ta", "Ta", "Ta", "Ta", "Ta", "Ta", "Ta", "Ta", "Ta", "Ta", "Ta", "Ta", "Ta", "Ta", "Ta", "Ta", "Ta", "Ta", "Ta", "Ta", "Ta", "Ta", "Ta", "Ta", "Ta", "Ta", "Ta", "Ta", "Ta", "Ta", "Ta", "Ta", "Ta", "Ta", "Ta", "Ta", "Ta", "Ta", "Ta", "Ta", "Ta", "Ta", "Ta", "Ta", "Ta", "Ta", "Ta", "Ta", "Ta", "Ta", "Ta", "Ta", "Ta", "Ta", "Ta", "Ta", "Ta", "Ta", "Ta", "Ta", "Ta", "Ta", "Ta", "Ta", "Ta", "Ta", "Ta", "Ta", "Ta", "Ta", "Ta", "Ta", "Ta", "Ta", "Ta", "Ta", "Ta", "Ta"], "cell": [[9.348517, -0.0, 0.0], [0.0, 5.481054, 0.0], [0.0, 0.0, 28.438871]], "positions": [[5.85317, 3.288017, 21.998238], [8.190299, 1.697845, 22.157247], [5.85317, 0.303761, 23.309575], [8.190299, 4.204985, 23.75922], [5.85317, 2.772866, 24.645534], [8.190299, 1.244891, 25.220324], [5.85317, 5.255271, 26.006333], [8.190299, 3.755041, 26.669525], [5.85317, 2.259734, 27.398179], [8.190299, 0.774273, 28.089296], [1.178911, 4.753083, 0.368578], [3.51604, 3.267622, 1.059695], [1.178911, 1.772315, 1.788349], [3.51604, 0.272085, 2.45154], [1.178911, 4.282465, 3.23755], [3.51604, 2.75449, 3.81234], [1.178911, 1.322371, 4.698653], [3.51604, 5.223596, 5.148298], [1.178911, 3.829511, 6.300626], [3.51604, 2.239339, 6.459635], [5.85317, 0.54749, 20.679071], [3.51604, 4.438372, 20.520062], [5.85317, 3.044288, 19.367734], [3.51604, 1.464458, 18.918089], [5.85317, 0.032339, 18.031776], [3.51604, 3.985418, 17.456985], [5.85317, 2.514744, 16.670976], [3.51604, 1.014514, 16.007784], [5.85317, 5.000261, 15.27913], [3.51604, 3.5148, 14.588013], [5.85317, 2.012556, 13.86986], [3.51604, 0.527095, 13.178743], [5.85317, 4.512842, 12.450089], [3.51604, 3.012612, 11.786898], [5.85317, 1.541938, 11.000888], [3.51604, 5.495017, 10.426098], [5.85317, 4.062898, 9.539785], [3.51604, 2.483068, 9.09014], [5.85317, 1.088984, 7.937812], [3.51604, 4.979866, 7.778803], [1.178911, 3.288017, 21.998238], [3.51604, 1.697845, 22.157247], [1.178911, 0.303761, 23.309575], [3.51604, 4.204985, 23.75922], [1.178911, 2.772866, 24.645534], [3.51604, 1.244891, 25.220324], [1.178911, 5.255271, 26.006333], [3.51604, 3.755041, 26.669525], [1.178911, 2.259734, 27.398179], [3.51604, 0.774273, 28.089296], [5.85317, 4.753083, 0.368578], [8.190299, 3.267622, 1.059695], [5.85317, 1.772315, 1.788349], [8.190299, 0.272085, 2.45154], [5.85317, 4.282465, 3.23755], [8.190299, 2.75449, 3.81234], [5.85317, 1.322371, 4.698653], [8.190299, 5.223596, 5.148298], [5.85317, 3.829511, 6.300626], [8.190299, 2.239339, 6.459635], [1.178911, 0.54749, 20.679071], [8.190299, 4.438372, 20.520062], [1.178911, 3.044288, 19.367734], [8.190299, 1.464458, 18.918089], [1.178911, 0.032339, 18.031776], [8.190299, 3.985418, 17.456985], [1.178911, 2.514744, 16.670976], [8.190299, 1.014514, 16.007784], [1.178911, 5.000261, 15.27913], [8.190299, 3.5148, 14.588013], [1.178911, 2.012556, 13.86986], [8.190299, 0.527095, 13.178743], [1.178911, 4.512842, 12.450089], [8.190299, 3.012612, 11.786898], [1.178911, 1.541938, 11.000888], [8.190299, 5.495017, 10.426098], [1.178911, 4.062898, 9.539785], [8.190299, 2.483068, 9.09014], [1.178911, 1.088984, 7.937812], [8.190299, 4.979866, 7.778803]]}, "relaxed_by_dft_angstrom": {"symbols": ["Ta", "Ta", "Ta", "Ta", "Ta", "Ta", "Ta", "Ta", "Ta", "Ta", "Ta", "Ta", "Ta", "Ta", "Ta", "Ta", "Ta", "Ta", "Ta", "Ta", "Ta", "Ta", "Ta", "Ta", "Ta", "Ta", "Ta", "Ta", "Ta", "Ta", "Ta", "Ta", "Ta", "Ta", "Ta", "Ta", "Ta", "Ta", "Ta", "Ta", "Ta", "Ta", "Ta", "Ta", "Ta", "Ta", "Ta", "Ta", "Ta", "Ta", "Ta", "Ta", "Ta", "Ta", "Ta", "Ta", "Ta", "Ta", "Ta", "Ta", "Ta", "Ta", "Ta", "Ta", "Ta", "Ta", "Ta", "Ta", "Ta", "Ta", "Ta", "Ta", "Ta", "Ta", "Ta", "Ta", "Ta", "Ta", "Ta", "Ta"], "cell": [[9.348517, 0.0, 0.0], [0.0, 5.481054, 0.0], [0.0, 0.0, 28.438871]], "positions": [[5.85317, 3.276907, 22.007312], [8.190299, 1.690925, 22.125969], [5.85317, 0.286751, 23.280063], [8.190299, 4.209502, 23.778379], [5.85317, 2.76092, 24.634595], [8.190299, 1.24872, 25.24678], [5.85317, 5.25203, 25.992654], [8.190299, 3.761861, 26.69059], [5.85317, 2.259478, 27.392755], [8.190299, 0.776285, 28.102519], [1.178911, 4.751072, 0.355355], [3.51604, 3.267878, 1.065118], [1.178911, 1.765496, 1.767283], [3.51604, 0.275326, 2.46522], [1.178911, 4.278636, 3.211094], [3.51604, 2.766436, 3.823278], [1.178911, 1.317854, 4.679494], [3.51604, 5.240605, 5.17781], [1.178911, 3.836431, 6.331905], [3.51604, 2.250449, 6.450561], [5.85317, 0.53638, 20.669997], [3.51604, 4.431452, 20.55134], [5.85317, 3.027278, 19.397246], [3.51604, 1.468975, 18.89893], [5.85317, 0.020393, 18.042714], [3.51604, 3.989247, 17.430529], [5.85317, 2.511503, 16.684655], [3.51604, 1.021334, 15.986719], [5.85317, 5.000005, 15.284554], [3.51604, 3.516812, 14.57479], [5.85317, 2.010545, 13.883083], [3.51604, 0.527351, 13.17332], [5.85317, 4.506023, 12.471155], [3.51604, 3.015853, 11.773218], [5.85317, 1.538109, 11.027344], [3.51604, 5.506963, 10.41516], [5.85317, 4.058381, 9.558944], [3.51604, 2.500078, 9.060628], [5.85317, 1.095904, 7.906533], [3.51604, 4.990976, 7.787877], [1.178911, 3.276907, 22.007312], [3.51604, 1.690925, 22.125969], [1.178911, 0.286751, 23.280063], [3.51604, 4.209502, 23.778379], [1.178911, 2.76092, 24.634595], [3.51604, 1.24872, 25.24678], [1.178911, 5.25203, 25.992654], [3.51604, 3.761861, 26.69059], [1.178911, 2.259478, 27.392755], [3.51604, 0.776285, 28.102519], [5.85317, 4.751072, 0.355355], [8.190299, 3.267878, 1.065118], [5.85317, 1.765496, 1.767283], [8.190299, 0.275326, 2.46522], [5.85317, 4.278636, 3.211094], [8.190299, 2.766436, 3.823278], [5.85317, 1.317854, 4.679494], [8.190299, 5.240605, 5.17781], [5.85317, 3.836431, 6.331905], [8.190299, 2.250449, 6.450561], [1.178911, 0.53638, 20.669997], [8.190299, 4.431452, 20.55134], [1.178911, 3.027278, 19.397246], [8.190299, 1.468975, 18.89893], [1.178911, 0.020393, 18.042714], [8.190299, 3.989247, 17.430529], [1.178911, 2.511503, 16.684655], [8.190299, 1.021334, 15.986719], [1.178911, 5.000005, 15.284554], [8.190299, 3.516812, 14.57479], [1.178911, 2.010545, 13.883083], [8.190299, 0.527351, 13.17332], [1.178911, 4.506023, 12.471155], [8.190299, 3.015853, 11.773218], [1.178911, 1.538109, 11.027344], [8.190299, 5.506963, 10.41516], [1.178911, 4.058381, 9.558944], [8.190299, 2.500078, 9.060628], [1.178911, 1.095904, 7.906533], [8.190299, 4.990976, 7.787877]]}}, {"cell": "Σ11(332) tilt boundary with one Re", "site": "in place of one Ta, 0.0 Å from site 5, 14 neighbours at 2.61–3.57 Å and the next at 4.51", "energy_from_the_grain_eV": 0.071, "k_mesh": [4, 6, 1], "energy_eV": -796474.9236088066, "stress_GPa": [[-0.6357, -0.0, -0.0], [-0.0, 0.3856, 0.0742], [-0.0, 0.0742, 1.0479]], "total_site_moment_bohr_magnetons": 0.0, "start_made_by": "relaxation in the learned potential PET-OMat", "start_angstrom": {"symbols": ["Ta", "Ta", "Ta", "Ta", "Ta", "Ta", "Ta", "Ta", "Ta", "Ta", "Ta", "Ta", "Ta", "Ta", "Ta", "Ta", "Ta", "Ta", "Ta", "Ta", "Ta", "Ta", "Ta", "Ta", "Ta", "Ta", "Ta", "Ta", "Ta", "Ta", "Ta", "Ta", "Ta", "Ta", "Ta", "Ta", "Ta", "Ta", "Ta", "Ta", "Ta", "Ta", "Ta", "Ta", "Re", "Ta", "Ta", "Ta", "Ta", "Ta", "Ta", "Ta", "Ta", "Ta", "Ta", "Ta", "Ta", "Ta", "Ta", "Ta", "Ta", "Ta", "Ta", "Ta", "Ta", "Ta", "Ta", "Ta", "Ta", "Ta", "Ta", "Ta", "Ta", "Ta", "Ta", "Ta", "Ta", "Ta", "Ta", "Ta"], "cell": [[9.348517, 0.0, 0.0], [0.0, 5.481054, 0.0], [0.0, 0.0, 28.438871]], "positions": [[5.856869, 3.294238, 22.020439], [8.189311, 1.698701, 22.122197], [5.856869, 0.283879, 23.283306], [8.226163, 4.19851, 23.818074], [5.856869, 2.760854, 24.629763], [8.236733, 1.282194, 25.245433], [5.856869, 5.265099, 25.976934], [8.183489, 3.778293, 26.701773], [5.856869, 2.265941, 27.3797], [8.201284, 0.786539, 28.090638], [1.18261, 4.765807, 0.342063], [3.511405, 3.274535, 1.052425], [1.18261, 1.776325, 1.757395], [3.519429, 0.283945, 2.455224], [1.18261, 4.289447, 3.203573], [3.517691, 2.77542, 3.817072], [1.18261, 1.327755, 4.676151], [3.519624, 5.250994, 5.175435], [1.18261, 3.8444, 6.322894], [3.520082, 2.259006, 6.453633], [5.856869, 0.540998, 20.678721], [3.515965, 4.435176, 20.576155], [5.856869, 3.025317, 19.41401], [3.517045, 1.466905, 18.910188], [5.856869, 0.015535, 18.052577], [3.518312, 3.983786, 17.446063], [5.856869, 2.50693, 16.698579], [3.518249, 1.015693, 15.999434], [5.856869, 4.993331, 15.295766], [3.518841, 3.510371, 14.585534], [5.856869, 2.003786, 13.893688], [3.518949, 0.521395, 13.181817], [5.856869, 4.499531, 12.479979], [3.519368, 3.010599, 11.780362], [5.856869, 1.532387, 11.034145], [3.519507, 5.501407, 10.42004], [5.856869, 4.053717, 9.561557], [3.519482, 2.49486, 9.066071], [5.856869, 1.09455, 7.903481], [3.519752, 4.989532, 7.790836], [1.18261, 3.263674, 22.080571], [3.524427, 1.698701, 22.122197], [1.18261, 0.323938, 23.306386], [3.487575, 4.19851, 23.818074], [1.18261, 2.749544, 24.637679], [3.477005, 1.282194, 25.245433], [1.18261, 5.204686, 25.979818], [3.530248, 3.778293, 26.701773], [1.18261, 2.271913, 27.333859], [3.512454, 0.786539, 28.090638], [5.856869, 4.759994, 0.350362], [8.202333, 3.274535, 1.052425], [5.856869, 1.778155, 1.757833], [8.194309, 0.283945, 2.455224], [5.856869, 4.290164, 3.207009], [8.196046, 2.77542, 3.817072], [5.856869, 1.329967, 4.671765], [8.194114, 5.250994, 5.175435], [5.856869, 3.845448, 6.321183], [8.193656, 2.259006, 6.453633], [1.18261, 0.526954, 20.692566], [8.197772, 4.435176, 20.576155], [1.18261, 3.025837, 19.435053], [8.196693, 1.466905, 18.910188], [1.18261, 0.012693, 18.063205], [8.195425, 3.983786, 17.446063], [1.18261, 2.506027, 16.708532], [8.195488, 1.015693, 15.999434], [1.18261, 4.991983, 15.29984], [8.194897, 3.510371, 14.585534], [1.18261, 2.003246, 13.896786], [8.194788, 0.521395, 13.181817], [1.18261, 4.498899, 12.481349], [8.19437, 3.010599, 11.780362], [1.18261, 1.531932, 11.03484], [8.19423, 5.501407, 10.42004], [1.18261, 4.053274, 9.561978], [8.194256, 2.49486, 9.066071], [1.18261, 1.094458, 7.904565], [8.193985, 4.989532, 7.790836]]}, "relaxed_by_dft_angstrom": {"symbols": ["Ta", "Ta", "Ta", "Ta", "Ta", "Ta", "Ta", "Ta", "Ta", "Ta", "Ta", "Ta", "Ta", "Ta", "Ta", "Ta", "Ta", "Ta", "Ta", "Ta", "Ta", "Ta", "Ta", "Ta", "Ta", "Ta", "Ta", "Ta", "Ta", "Ta", "Ta", "Ta", "Ta", "Ta", "Ta", "Ta", "Ta", "Ta", "Ta", "Ta", "Ta", "Ta", "Ta", "Ta", "Re", "Ta", "Ta", "Ta", "Ta", "Ta", "Ta", "Ta", "Ta", "Ta", "Ta", "Ta", "Ta", "Ta", "Ta", "Ta", "Ta", "Ta", "Ta", "Ta", "Ta", "Ta", "Ta", "Ta", "Ta", "Ta", "Ta", "Ta", "Ta", "Ta", "Ta", "Ta", "Ta", "Ta", "Ta", "Ta"], "cell": [[9.348517, 0.0, 0.0], [0.0, 5.481054, 0.0], [0.0, 0.0, 28.438871]], "positions": [[5.856869, 3.271733, 22.006865], [8.19134, 1.692142, 22.14914], [5.856869, 0.270141, 23.279685], [8.222617, 4.193522, 23.826487], [5.856869, 2.759, 24.629594], [8.239808, 1.277662, 25.239138], [5.856869, 5.265054, 25.978452], [8.176346, 3.772008, 26.702218], [5.856869, 2.260825, 27.38858], [8.200404, 0.78055, 28.085917], [1.18261, 4.758764, 0.338701], [3.512672, 3.274784, 1.052122], [1.18261, 1.775025, 1.75001], [3.520443, 0.284454, 2.452441], [1.18261, 4.288036, 3.19812], [3.516087, 2.773564, 3.815623], [1.18261, 1.324408, 4.669638], [3.517589, 5.244353, 5.173334], [1.18261, 3.839282, 6.325634], [3.518816, 2.248969, 6.44771], [5.856869, 0.552811, 20.672353], [3.51283, 4.443705, 20.60704], [5.856869, 3.043982, 19.400138], [3.516005, 1.476183, 18.917121], [5.856869, 0.029461, 18.050294], [3.519926, 3.988705, 17.449932], [5.856869, 2.51311, 16.692494], [3.518366, 1.018061, 16.000349], [5.856869, 4.996436, 15.29435], [3.51794, 3.511535, 14.586096], [5.856869, 2.006534, 13.892803], [3.51865, 0.52297, 13.182072], [5.856869, 4.501835, 12.481029], [3.519314, 3.011769, 11.779181], [5.856869, 1.53496, 11.035097], [3.519167, 5.504513, 10.417864], [5.856869, 4.058237, 9.567382], [3.520823, 2.499463, 9.061206], [5.856869, 1.096554, 7.911171], [3.519515, 4.990459, 7.785428], [1.18261, 3.259986, 22.067197], [3.522398, 1.692142, 22.14914], [1.18261, 0.31076, 23.298964], [3.491121, 4.193522, 23.826487], [1.18261, 2.745926, 24.625372], [3.473929, 1.277662, 25.239138], [1.18261, 5.191409, 25.979019], [3.537392, 3.772008, 26.702218], [1.18261, 2.259645, 27.324859], [3.513334, 0.78055, 28.085917], [5.856869, 4.764833, 0.35476], [8.201066, 3.274784, 1.052122], [5.856869, 1.782784, 1.761795], [8.193294, 0.284454, 2.452441], [5.856869, 4.290576, 3.211784], [8.197651, 2.773564, 3.815623], [5.856869, 1.325129, 4.675243], [8.196149, 5.244353, 5.173334], [5.856869, 3.837878, 6.336732], [8.194921, 2.248969, 6.44771], [1.18261, 0.548936, 20.683323], [8.200908, 4.443705, 20.60704], [1.18261, 3.040197, 19.424714], [8.197732, 1.476183, 18.917121], [1.18261, 0.019389, 18.0588], [8.193812, 3.988705, 17.449932], [1.18261, 2.510079, 16.705198], [8.195371, 1.018061, 16.000349], [1.18261, 4.995695, 15.298902], [8.195797, 3.511535, 14.586096], [1.18261, 2.00439, 13.892985], [8.195087, 0.52297, 13.182072], [1.18261, 4.500177, 12.479727], [8.194424, 3.011769, 11.779181], [1.18261, 1.534373, 11.033486], [8.19457, 5.504513, 10.417864], [1.18261, 4.055953, 9.562227], [8.192914, 2.499463, 9.061206], [1.18261, 1.095289, 7.908389], [8.194223, 4.990459, 7.785428]]}}, {"cell": "Σ11(332) tilt boundary with one Re", "site": "in place of one Ta, 0.0 Å from site 7, 14 neighbours at 2.70–3.40 Å and the next at 4.44", "energy_from_the_grain_eV": 0.085, "k_mesh": [4, 6, 1], "energy_eV": -796474.9089690661, "stress_GPa": [[-0.5577, -0.0, -0.0], [-0.0, 0.3773, -0.0376], [-0.0, -0.0376, 1.0448]], "total_site_moment_bohr_magnetons": 0.0, "start_made_by": "relaxation in the learned potential PET-OMat", "start_angstrom": {"symbols": ["Ta", "Ta", "Ta", "Ta", "Ta", "Ta", "Ta", "Ta", "Ta", "Ta", "Ta", "Ta", "Ta", "Ta", "Ta", "Ta", "Ta", "Ta", "Ta", "Ta", "Ta", "Ta", "Ta", "Ta", "Ta", "Ta", "Ta", "Ta", "Ta", "Ta", "Ta", "Ta", "Ta", "Ta", "Ta", "Ta", "Ta", "Ta", "Ta", "Ta", "Ta", "Ta", "Ta", "Ta", "Ta", "Ta", "Ta", "Ta", "Ta", "Ta", "Ta", "Ta", "Ta", "Re", "Ta", "Ta", "Ta", "Ta", "Ta", "Ta", "Ta", "Ta", "Ta", "Ta", "Ta", "Ta", "Ta", "Ta", "Ta", "Ta", "Ta", "Ta", "Ta", "Ta", "Ta", "Ta", "Ta", "Ta", "Ta", "Ta"], "cell": [[9.348517, 0.0, 0.0], [0.0, 5.481054, 0.0], [0.0, 0.0, 28.438871]], "positions": [[5.857384, 3.278489, 22.022598], [8.193998, 1.691806, 22.141654], [5.859468, 0.288406, 23.296397], [8.193998, 4.210619, 23.799767], [5.857706, 2.762994, 24.654397], [8.193998, 1.249982, 25.273803], [5.864809, 5.257381, 26.01313], [8.193998, 3.76113, 26.711948], [5.86302, 2.264856, 27.415668], [8.193998, 0.777906, 28.170758], [1.196595, 4.75252, 0.357818], [3.51974, 3.269062, 1.085204], [1.136173, 1.751542, 1.781582], [3.51974, 0.293853, 2.479752], [1.141249, 4.311026, 3.18657], [3.51974, 2.797589, 3.82713], [1.192082, 1.341751, 4.672226], [3.51974, 5.264346, 5.185898], [1.175967, 3.858583, 6.292001], [3.51974, 2.275518, 6.457575], [5.855868, 0.537801, 20.682362], [3.51974, 4.430147, 20.558598], [5.85687, 3.025932, 19.407586], [3.51974, 1.464982, 18.905407], [5.857022, 0.016455, 18.050805], [3.51974, 3.983067, 17.436804], [5.857239, 2.505163, 16.690642], [3.51974, 1.013742, 15.990395], [5.857475, 4.991875, 15.288692], [3.51974, 3.508373, 14.577045], [5.85768, 2.000934, 13.884881], [3.51974, 0.518314, 13.174224], [5.85768, 4.496758, 12.470958], [3.51974, 3.006477, 11.774596], [5.858704, 1.529068, 11.022379], [3.51974, 5.495978, 10.41815], [5.857538, 4.050389, 9.547642], [3.51974, 2.487287, 9.066874], [5.86015, 1.091886, 7.882434], [3.51974, 4.986654, 7.79654], [1.182095, 3.278489, 22.022598], [3.51974, 1.690912, 22.142165], [1.180011, 0.288406, 23.296397], [3.51974, 4.211499, 23.79122], [1.181774, 2.762994, 24.654397], [3.51974, 1.24989, 25.268114], [1.17467, 5.257381, 26.01313], [3.51974, 3.767309, 26.705658], [1.176459, 2.264856, 27.415668], [3.51974, 0.785141, 28.126102], [5.842884, 4.75252, 0.357818], [8.193998, 3.335145, 1.084854], [5.903306, 1.751542, 1.781582], [8.193998, 0.290055, 2.472594], [5.89823, 4.311026, 3.18657], [8.193998, 2.733975, 3.805458], [5.847397, 1.341751, 4.672226], [8.193998, 5.274749, 5.127322], [5.863512, 3.858583, 6.292001], [8.193998, 2.275865, 6.450164], [1.183611, 0.537801, 20.682362], [8.193998, 4.432877, 20.564247], [1.182609, 3.025932, 19.407586], [8.193998, 1.466243, 18.907315], [1.182458, 0.016455, 18.050805], [8.193998, 3.98357, 17.437628], [1.18224, 2.505163, 16.690642], [8.193998, 1.014083, 15.990393], [1.182004, 4.991875, 15.288692], [8.193998, 3.509225, 14.575952], [1.181799, 2.000934, 13.884881], [8.193998, 0.518765, 13.170524], [1.181799, 4.496758, 12.470958], [8.193998, 3.00829, 11.771216], [1.180776, 1.529068, 11.022379], [8.193998, 5.496546, 10.406331], [1.181941, 4.050389, 9.547642], [8.193998, 2.493144, 9.060394], [1.17933, 1.091886, 7.882434], [8.193998, 4.9866, 7.775415]]}, "relaxed_by_dft_angstrom": {"symbols": ["Ta", "Ta", "Ta", "Ta", "Ta", "Ta", "Ta", "Ta", "Ta", "Ta", "Ta", "Ta", "Ta", "Ta", "Ta", "Ta", "Ta", "Ta", "Ta", "Ta", "Ta", "Ta", "Ta", "Ta", "Ta", "Ta", "Ta", "Ta", "Ta", "Ta", "Ta", "Ta", "Ta", "Ta", "Ta", "Ta", "Ta", "Ta", "Ta", "Ta", "Ta", "Ta", "Ta", "Ta", "Ta", "Ta", "Ta", "Ta", "Ta", "Ta", "Ta", "Ta", "Ta", "Re", "Ta", "Ta", "Ta", "Ta", "Ta", "Ta", "Ta", "Ta", "Ta", "Ta", "Ta", "Ta", "Ta", "Ta", "Ta", "Ta", "Ta", "Ta", "Ta", "Ta", "Ta", "Ta", "Ta", "Ta", "Ta", "Ta"], "cell": [[9.348517, 0.0, 0.0], [0.0, 5.481054, 0.0], [0.0, 0.0, 28.438871]], "positions": [[5.858781, 3.282221, 22.025271], [8.193998, 1.692864, 22.135266], [5.860919, 0.292504, 23.297744], [8.193998, 4.212735, 23.797483], [5.855921, 2.765831, 24.657127], [8.193998, 1.253935, 25.27722], [5.862574, 5.257754, 26.014151], [8.193998, 3.769455, 26.716886], [5.863069, 2.266941, 27.415523], [8.193998, 0.785595, 28.174386], [1.201785, 4.755258, 0.355715], [3.51974, 3.265563, 1.081574], [1.134123, 1.750603, 1.788866], [3.51974, 0.285574, 2.47337], [1.137748, 4.309432, 3.192877], [3.51974, 2.78706, 3.82648], [1.19572, 1.33173, 4.68496], [3.51974, 5.25593, 5.180379], [1.17671, 3.84662, 6.301298], [3.51974, 2.268298, 6.456188], [5.856633, 0.533399, 20.684386], [3.51974, 4.425915, 20.550397], [5.856783, 3.021455, 19.410963], [3.51974, 1.463172, 18.903499], [5.856937, 0.013344, 18.052606], [3.51974, 3.982409, 17.433303], [5.857581, 2.504372, 16.691344], [3.51974, 1.014323, 15.98969], [5.85806, 4.9929, 15.288479], [3.51974, 3.510526, 14.577792], [5.858079, 2.004593, 13.884459], [3.51974, 0.522067, 13.174177], [5.859305, 4.501763, 12.470838], [3.51974, 3.01297, 11.777517], [5.859263, 1.535642, 11.02651], [3.51974, 5.501592, 10.414686], [5.857472, 4.058164, 9.548765], [3.51974, 2.495787, 9.068411], [5.858568, 1.100146, 7.90895], [3.51974, 4.994748, 7.78808], [1.180698, 3.282221, 22.025271], [3.51974, 1.695135, 22.131297], [1.17856, 0.292504, 23.297744], [3.51974, 4.21145, 23.785921], [1.183559, 2.765831, 24.657127], [3.51974, 1.248401, 25.262518], [1.176905, 5.257754, 26.014151], [3.51974, 3.76617, 26.702832], [1.17641, 2.266941, 27.415523], [3.51974, 0.788027, 28.11592], [5.837694, 4.755258, 0.355715], [8.193998, 3.339182, 1.081506], [5.905356, 1.750603, 1.788866], [8.193998, 0.281858, 2.464492], [5.901732, 4.309432, 3.192877], [8.193998, 2.713863, 3.799268], [5.843759, 1.33173, 4.68496], [8.193998, 5.251828, 5.113132], [5.862769, 3.84662, 6.301298], [8.193998, 2.252924, 6.440333], [1.182846, 0.533399, 20.684386], [8.193998, 4.429833, 20.558958], [1.182696, 3.021455, 19.410963], [8.193998, 1.463587, 18.904854], [1.182543, 0.013344, 18.052606], [8.193998, 3.983116, 17.434922], [1.181899, 2.504372, 16.691344], [8.193998, 1.014009, 15.990075], [1.181419, 4.9929, 15.288479], [8.193998, 3.510182, 14.577189], [1.1814, 2.004593, 13.884459], [8.193998, 0.522879, 13.170457], [1.180174, 4.501763, 12.470838], [8.193998, 3.013691, 11.766621], [1.180216, 1.535642, 11.02651], [8.193998, 5.504943, 10.397791], [1.182008, 4.058164, 9.548765], [8.193998, 2.505173, 9.054659], [1.180912, 1.100146, 7.90895], [8.193998, 4.992218, 7.755529]]}}, {"cell": "clean Σ5(310) tilt boundary", "k_mesh": [3, 3, 2], "energy_eV": -1073966.1591123475, "stress_GPa": [[4.445, -0.6152, -0.0], [-0.6152, 2.4712, -0.0], [-0.0, -0.0, -0.3537]], "total_site_moment_bohr_magnetons": 0.0, "start_made_by": "relaxation in the learned potential PET-OMat", "start_angstrom": {"symbols": ["Ta", "Ta", "Ta", "Ta", "Ta", "Ta", "Ta", "Ta", "Ta", "Ta", "Ta", "Ta", "Ta", "Ta", "Ta", "Ta", "Ta", "Ta", "Ta", "Ta", "Ta", "Ta", "Ta", "Ta", "Ta", "Ta", "Ta", "Ta", "Ta", "Ta", "Ta", "Ta", "Ta", "Ta", "Ta", "Ta", "Ta", "Ta", "Ta", "Ta", "Ta", "Ta", "Ta", "Ta", "Ta", "Ta", "Ta", "Ta", "Ta", "Ta", "Ta", "Ta", "Ta", "Ta", "Ta", "Ta", "Ta", "Ta", "Ta", "Ta", "Ta", "Ta", "Ta", "Ta", "Ta", "Ta", "Ta", "Ta", "Ta", "Ta", "Ta", "Ta", "Ta", "Ta", "Ta", "Ta", "Ta", "Ta", "Ta", "Ta", "Ta", "Ta", "Ta", "Ta", "Ta", "Ta", "Ta", "Ta", "Ta", "Ta", "Ta", "Ta", "Ta", "Ta", "Ta", "Ta", "Ta", "Ta", "Ta", "Ta", "Ta", "Ta", "Ta", "Ta", "Ta", "Ta", "Ta", "Ta"], "cell": [[9.9156, 0.0, 0.0], [0.0, 10.45196, 0.0], [0.0, 0.0, 19.384134]], "positions": [[1.905677, 3.169323, 15.113275], [3.270764, 1.072866, 16.340495], [3.306898, 4.195458, 17.277204], [1.675744, 2.128927, 18.342843], [9.922451, 0.007897, 19.390489], [3.295758, 3.112848, 1.054], [1.664604, 1.046316, 2.11964], [1.700738, 4.168909, 3.056348], [3.065825, 2.072451, 4.283569], [1.079377, 0.556333, 13.975636], [4.097064, 3.685856, 12.748415], [2.480598, 1.582468, 11.811707], [2.502044, 4.741917, 10.746067], [0.833151, 2.620887, 9.698422], [2.469458, 0.499858, 8.650776], [2.490904, 3.659306, 7.585136], [0.874438, 1.555919, 6.648428], [3.892125, 4.685441, 5.421208], [3.558277, 8.395303, 15.113275], [4.923364, 6.298846, 16.340495], [4.959498, 9.421438, 17.277204], [3.328344, 7.354907, 18.342843], [1.659451, 5.233877, 19.390489], [4.948358, 8.338828, 1.054], [3.317204, 6.272296, 2.11964], [3.353338, 9.394889, 3.056348], [4.718425, 7.298431, 4.283569], [2.731977, 5.782313, 13.975636], [5.749664, 8.911836, 12.748415], [4.133198, 6.808448, 11.811707], [4.154644, 9.967897, 10.746067], [2.485751, 7.846867, 9.698422], [4.122058, 5.725838, 8.650776], [4.143504, 8.885286, 7.585136], [2.527038, 6.781899, 6.648428], [5.544725, 9.911421, 5.421208], [5.210877, 3.169323, 15.113275], [6.575964, 1.072866, 16.340495], [6.612098, 4.195458, 17.277204], [4.980944, 2.128927, 18.342843], [3.312051, 0.007897, 19.390489], [6.600958, 3.112848, 1.054], [4.969804, 1.046316, 2.11964], [5.005938, 4.168909, 3.056348], [6.371025, 2.072451, 4.283569], [4.384577, 0.556333, 13.975636], [7.402264, 3.685856, 12.748415], [5.785798, 1.582468, 11.811707], [5.807244, 4.741917, 10.746067], [4.138351, 2.620887, 9.698422], [5.774658, 0.499858, 8.650776], [5.796104, 3.659306, 7.585136], [4.179638, 1.555919, 6.648428], [7.197325, 4.685441, 5.421208], [6.863477, 8.395303, 15.113275], [8.228564, 6.298846, 16.340495], [8.264698, 9.421438, 17.277204], [6.633544, 7.354907, 18.342843], [4.964651, 5.233877, 19.390489], [8.253558, 8.338828, 1.054], [6.622404, 6.272296, 2.11964], [6.658538, 9.394889, 3.056348], [8.023625, 7.298431, 4.283569], [6.037177, 5.782313, 13.975636], [9.054864, 8.911836, 12.748415], [7.438398, 6.808448, 11.811707], [7.459844, 9.967897, 10.746067], [5.790951, 7.846867, 9.698422], [7.427258, 5.725838, 8.650776], [7.448704, 8.885286, 7.585136], [5.832238, 6.781899, 6.648428], [8.849925, 9.911421, 5.421208], [8.516077, 3.169323, 15.113275], [9.881164, 1.072866, 16.340495], [9.917298, 4.195458, 17.277204], [8.286144, 2.128927, 18.342843], [6.617251, 0.007897, 19.390489], [9.906158, 3.112848, 1.054], [8.275004, 1.046316, 2.11964], [8.311138, 4.168909, 3.056348], [9.676225, 2.072451, 4.283569], [7.689777, 0.556333, 13.975636], [0.791864, 3.685856, 12.748415], [9.090998, 1.582468, 11.811707], [9.112444, 4.741917, 10.746067], [7.443551, 2.620887, 9.698422], [9.079858, 0.499858, 8.650776], [9.101304, 3.659306, 7.585136], [7.484838, 1.555919, 6.648428], [0.586925, 4.685441, 5.421208], [0.253077, 8.395303, 15.113275], [1.618164, 6.298846, 16.340495], [1.654298, 9.421438, 17.277204], [0.023144, 7.354907, 18.342843], [8.269851, 5.233877, 19.390489], [1.643158, 8.338828, 1.054], [9.927604, 6.272296, 2.11964], [0.048138, 9.394889, 3.056348], [1.413225, 7.298431, 4.283569], [9.342377, 5.782313, 13.975636], [2.444464, 8.911836, 12.748415], [0.827998, 6.808448, 11.811707], [0.849444, 9.967897, 10.746067], [9.096151, 7.846867, 9.698422], [0.816858, 5.725838, 8.650776], [0.838304, 8.885286, 7.585136], [9.137438, 6.781899, 6.648428], [2.239525, 9.911421, 5.421208]]}, "relaxed_by_dft_angstrom": {"symbols": ["Ta", "Ta", "Ta", "Ta", "Ta", "Ta", "Ta", "Ta", "Ta", "Ta", "Ta", "Ta", "Ta", "Ta", "Ta", "Ta", "Ta", "Ta", "Ta", "Ta", "Ta", "Ta", "Ta", "Ta", "Ta", "Ta", "Ta", "Ta", "Ta", "Ta", "Ta", "Ta", "Ta", "Ta", "Ta", "Ta", "Ta", "Ta", "Ta", "Ta", "Ta", "Ta", "Ta", "Ta", "Ta", "Ta", "Ta", "Ta", "Ta", "Ta", "Ta", "Ta", "Ta", "Ta", "Ta", "Ta", "Ta", "Ta", "Ta", "Ta", "Ta", "Ta", "Ta", "Ta", "Ta", "Ta", "Ta", "Ta", "Ta", "Ta", "Ta", "Ta", "Ta", "Ta", "Ta", "Ta", "Ta", "Ta", "Ta", "Ta", "Ta", "Ta", "Ta", "Ta", "Ta", "Ta", "Ta", "Ta", "Ta", "Ta", "Ta", "Ta", "Ta", "Ta", "Ta", "Ta", "Ta", "Ta", "Ta", "Ta", "Ta", "Ta", "Ta", "Ta", "Ta", "Ta", "Ta", "Ta"], "cell": [[9.9156, 0.0, 0.0], [0.0, 10.45196, 0.0], [0.0, 0.0, 19.384134]], "positions": [[1.894236, 3.07881, 15.076923], [3.283706, 1.064273, 16.367725], [3.313852, 4.16955, 17.258926], [1.668382, 2.124021, 18.364263], [9.922451, 0.007897, 19.390489], [3.30312, 3.117753, 1.03258], [1.65765, 1.072225, 2.137918], [1.687796, 4.177501, 3.029118], [3.077266, 2.162964, 4.31992], [1.067936, 0.46582, 14.011987], [4.110006, 3.677263, 12.721185], [2.487552, 1.55656, 11.829985], [2.494682, 4.737011, 10.724647], [0.833151, 2.620887, 9.698422], [2.47682, 0.504763, 8.672196], [2.48395, 3.685215, 7.566859], [0.861496, 1.564511, 6.675658], [3.903566, 4.775954, 5.384856], [3.546836, 8.30479, 15.076923], [4.936306, 6.290253, 16.367725], [4.966452, 9.39553, 17.258926], [3.320982, 7.350001, 18.364263], [1.659451, 5.233877, 19.390489], [4.95572, 8.343733, 1.03258], [3.31025, 6.298205, 2.137918], [3.340396, 9.403481, 3.029118], [4.729866, 7.388944, 4.31992], [2.720536, 5.6918, 14.011987], [5.762606, 8.903243, 12.721185], [4.140152, 6.78254, 11.829985], [4.147282, 9.962991, 10.724647], [2.485751, 7.846867, 9.698422], [4.12942, 5.730743, 8.672196], [4.13655, 8.911195, 7.566859], [2.514096, 6.790491, 6.675658], [5.556166, 10.001934, 5.384856], [5.199436, 3.07881, 15.076923], [6.588906, 1.064273, 16.367725], [6.619052, 4.16955, 17.258926], [4.973582, 2.124021, 18.364263], [3.312051, 0.007897, 19.390489], [6.60832, 3.117753, 1.03258], [4.96285, 1.072225, 2.137918], [4.992996, 4.177501, 3.029118], [6.382466, 2.162964, 4.31992], [4.373136, 0.46582, 14.011987], [7.415206, 3.677263, 12.721185], [5.792752, 1.55656, 11.829985], [5.799882, 4.737011, 10.724647], [4.138351, 2.620887, 9.698422], [5.78202, 0.504763, 8.672196], [5.78915, 3.685215, 7.566859], [4.166696, 1.564511, 6.675658], [7.208766, 4.775954, 5.384856], [6.852036, 8.30479, 15.076923], [8.241506, 6.290253, 16.367725], [8.271652, 9.39553, 17.258926], [6.626182, 7.350001, 18.364263], [4.964651, 5.233877, 19.390489], [8.26092, 8.343733, 1.03258], [6.61545, 6.298205, 2.137918], [6.645596, 9.403481, 3.029118], [8.035066, 7.388944, 4.31992], [6.025736, 5.6918, 14.011987], [9.067806, 8.903243, 12.721185], [7.445352, 6.78254, 11.829985], [7.452482, 9.962991, 10.724647], [5.790951, 7.846867, 9.698422], [7.43462, 5.730743, 8.672196], [7.44175, 8.911195, 7.566859], [5.819296, 6.790491, 6.675658], [8.861366, 10.001934, 5.384856], [8.504636, 3.07881, 15.076923], [9.894106, 1.064273, 16.367725], [9.924252, 4.16955, 17.258926], [8.278782, 2.124021, 18.364263], [6.617251, 0.007897, 19.390489], [9.91352, 3.117753, 1.03258], [8.26805, 1.072225, 2.137918], [8.298196, 4.177501, 3.029118], [9.687666, 2.162964, 4.31992], [7.678336, 0.46582, 14.011987], [0.804806, 3.677263, 12.721185], [9.097952, 1.55656, 11.829985], [9.105082, 4.737011, 10.724647], [7.443551, 2.620887, 9.698422], [9.08722, 0.504763, 8.672196], [9.09435, 3.685215, 7.566859], [7.471896, 1.564511, 6.675658], [0.598366, 4.775954, 5.384856], [0.241636, 8.30479, 15.076923], [1.631106, 6.290253, 16.367725], [1.661252, 9.39553, 17.258926], [0.015782, 7.350001, 18.364263], [8.269851, 5.233877, 19.390489], [1.65052, 8.343733, 1.03258], [9.92065, 6.298205, 2.137918], [0.035196, 9.403481, 3.029118], [1.424666, 7.388944, 4.31992], [9.330936, 5.6918, 14.011987], [2.457406, 8.903243, 12.721185], [0.834952, 6.78254, 11.829985], [0.842082, 9.962991, 10.724647], [9.096151, 7.846867, 9.698422], [0.82422, 5.730743, 8.672196], [0.83135, 8.911195, 7.566859], [9.124496, 6.790491, 6.675658], [2.250966, 10.001934, 5.384856]]}}, {"cell": "Σ5(310) tilt boundary with one Re", "site": "in place of one Ta, 0.0 Å from site 4, with like sites only 2.81 Å apart, 14 neighbours at 2.70–3.48 Å and the next at 4.54", "energy_from_the_grain_eV": 0.048, "k_mesh": [3, 3, 2], "energy_eV": -1074903.7301382096, "stress_GPa": [[4.6122, -0.5787, -0.0381], [-0.5787, 2.7348, -0.0158], [-0.0381, -0.0158, -0.0397]], "total_site_moment_bohr_magnetons": 0.0, "start_made_by": "relaxation in the learned potential PET-OMat", "start_angstrom": {"symbols": ["Ta", "Ta", "Ta", "Ta", "Ta", "Ta", "Ta", "Ta", "Ta", "Ta", "Ta", "Ta", "Ta", "Ta", "Ta", "Ta", "Ta", "Ta", "Ta", "Ta", "Ta", "Ta", "Ta", "Ta", "Ta", "Ta", "Ta", "Ta", "Ta", "Ta", "Ta", "Ta", "Ta", "Ta", "Ta", "Ta", "Ta", "Ta", "Ta", "Ta", "Ta", "Ta", "Ta", "Ta", "Ta", "Ta", "Ta", "Ta", "Ta", "Ta", "Ta", "Ta", "Ta", "Ta", "Ta", "Ta", "Ta", "Ta", "Ta", "Ta", "Ta", "Ta", "Ta", "Ta", "Ta", "Ta", "Re", "Ta", "Ta", "Ta", "Ta", "Ta", "Ta", "Ta", "Ta", "Ta", "Ta", "Ta", "Ta", "Ta", "Ta", "Ta", "Ta", "Ta", "Ta", "Ta", "Ta", "Ta", "Ta", "Ta", "Ta", "Ta", "Ta", "Ta", "Ta", "Ta", "Ta", "Ta", "Ta", "Ta", "Ta", "Ta", "Ta", "Ta", "Ta", "Ta", "Ta", "Ta"], "cell": [[9.9156, 0.0, 0.0], [0.0, 10.45196, 0.0], [0.0, 0.0, 19.384134]], "positions": [[1.887534, 3.089021, 15.08463], [3.285994, 1.071231, 16.357649], [3.300623, 4.183074, 17.265103], [1.673617, 2.132442, 18.37044], [9.921996, 0.018535, 19.396141], [3.298254, 3.128294, 1.036305], [1.656895, 1.083855, 2.141785], [1.686768, 4.18892, 3.038619], [3.078751, 2.170238, 4.329], [1.00182, 0.497806, 13.99377], [4.119965, 3.649898, 12.709764], [2.492414, 1.541971, 11.837507], [2.491904, 4.727497, 10.73507], [0.835869, 2.614022, 9.702739], [2.478975, 0.496596, 8.682985], [2.486591, 3.679932, 7.575988], [0.863554, 1.558702, 6.689273], [3.938888, 4.75815, 5.410128], [3.637282, 8.264065, 15.04631], [4.948145, 6.285638, 16.390608], [4.967226, 9.409995, 17.256633], [3.315991, 7.360001, 18.367124], [1.656567, 5.2472, 19.397547], [4.953582, 8.355833, 1.037783], [3.302346, 6.314672, 2.145737], [3.339086, 9.413583, 3.034401], [4.724866, 7.400947, 4.33486], [2.762892, 5.655437, 14.026991], [5.8158, 8.921523, 12.664714], [4.132702, 6.786063, 11.839216], [4.130205, 9.950025, 10.729533], [2.487406, 7.835083, 9.710701], [4.132088, 5.725961, 8.68497], [4.138225, 8.904478, 7.576915], [2.518839, 6.776482, 6.679212], [5.563108, 10.006652, 5.403499], [5.164375, 3.100143, 15.090668], [6.587239, 1.086223, 16.367543], [6.625544, 4.173389, 17.264818], [4.970752, 2.132683, 18.364671], [3.310421, 0.015006, 19.38984], [6.607306, 3.128599, 1.038515], [4.961791, 1.082339, 2.141576], [4.987009, 4.19431, 3.027162], [6.355034, 2.18943, 4.33796], [4.421712, 0.444834, 14.019514], [7.405202, 3.657156, 12.738325], [5.840357, 1.496393, 11.804923], [5.801839, 4.726608, 10.736483], [4.138142, 2.609748, 9.709627], [5.813213, 0.481143, 8.712862], [5.795559, 3.668026, 7.579425], [4.163981, 1.558547, 6.691017], [7.217628, 4.776731, 5.404997], [6.853279, 8.318819, 15.060717], [8.240784, 6.303574, 16.371913], [8.266348, 9.412162, 17.261825], [6.630816, 7.363572, 18.375558], [4.962301, 5.244482, 19.398612], [8.257974, 8.355454, 1.037255], [6.61442, 6.311762, 2.14518], [6.642686, 9.415632, 3.036768], [8.026101, 7.403479, 4.336156], [5.991598, 5.71694, 14.005476], [9.02955, 8.920254, 12.663285], [7.446569, 6.756225, 11.832321], [7.447697, 9.945375, 10.701345], [5.81674, 7.873092, 9.713227], [7.43643, 5.729698, 8.683732], [7.443064, 8.898786, 7.554534], [5.816722, 6.785953, 6.687509], [8.896862, 9.99769, 5.408456], [8.527511, 3.083539, 15.085303], [9.90822, 1.070877, 16.387968], [9.925516, 4.187038, 17.266367], [8.27405, 2.137767, 18.375509], [6.616497, 0.019372, 19.397725], [9.911622, 3.130285, 1.041926], [8.262183, 1.088326, 2.147987], [8.295885, 4.187563, 3.038872], [9.689982, 2.174635, 4.332895], [7.752457, 0.465858, 14.058649], [0.790928, 3.660281, 12.727057], [9.056488, 1.510832, 11.784855], [9.104472, 4.726381, 10.739104], [7.441878, 2.631863, 9.692867], [9.057046, 0.481281, 8.712762], [9.098656, 3.673144, 7.57632], [7.475794, 1.553879, 6.678769], [0.604439, 4.775873, 5.404081], [0.186668, 8.346186, 15.076005], [1.627726, 6.319365, 16.34898], [1.675469, 9.393575, 17.246151], [0.019512, 7.363504, 18.360817], [8.269666, 5.245404, 19.397206], [1.649697, 8.35528, 1.03228], [9.918316, 6.309642, 2.145531], [0.029534, 9.416673, 3.026248], [1.400863, 7.41481, 4.33999], [9.325065, 5.717382, 14.013347], [2.447711, 8.910711, 12.755792], [0.843779, 6.773516, 11.840619], [0.860054, 9.951075, 10.728644], [9.069644, 7.871672, 9.716604], [0.823684, 5.727615, 8.686378], [0.840582, 8.903306, 7.580973], [9.129261, 6.789502, 6.686102], [2.254321, 10.005055, 5.397474]]}, "relaxed_by_dft_angstrom": {"symbols": ["Ta", "Ta", "Ta", "Ta", "Ta", "Ta", "Ta", "Ta", "Ta", "Ta", "Ta", "Ta", "Ta", "Ta", "Ta", "Ta", "Ta", "Ta", "Ta", "Ta", "Ta", "Ta", "Ta", "Ta", "Ta", "Ta", "Ta", "Ta", "Ta", "Ta", "Ta", "Ta", "Ta", "Ta", "Ta", "Ta", "Ta", "Ta", "Ta", "Ta", "Ta", "Ta", "Ta", "Ta", "Ta", "Ta", "Ta", "Ta", "Ta", "Ta", "Ta", "Ta", "Ta", "Ta", "Ta", "Ta", "Ta", "Ta", "Ta", "Ta", "Ta", "Ta", "Ta", "Ta", "Ta", "Ta", "Re", "Ta", "Ta", "Ta", "Ta", "Ta", "Ta", "Ta", "Ta", "Ta", "Ta", "Ta", "Ta", "Ta", "Ta", "Ta", "Ta", "Ta", "Ta", "Ta", "Ta", "Ta", "Ta", "Ta", "Ta", "Ta", "Ta", "Ta", "Ta", "Ta", "Ta", "Ta", "Ta", "Ta", "Ta", "Ta", "Ta", "Ta", "Ta", "Ta", "Ta", "Ta"], "cell": [[9.9156, 0.0, 0.0], [0.0, 10.45196, 0.0], [0.0, 0.0, 19.384134]], "positions": [[1.815718, 3.147632, 15.12371], [3.272662, 1.07818, 16.338274], [3.29936, 4.184177, 17.276272], [1.692478, 2.128632, 18.370566], [9.934791, 0.011539, 19.394139], [3.306491, 3.121129, 1.034592], [1.681047, 1.070986, 2.13369], [1.70762, 4.172167, 3.053898], [3.125605, 2.132186, 4.312981], [0.913956, 0.54722, 13.969679], [4.120018, 3.662869, 12.691949], [2.495617, 1.538803, 11.851567], [2.484644, 4.734241, 10.720646], [0.81981, 2.622332, 9.700955], [2.473282, 0.505417, 8.689548], [2.47049, 3.693934, 7.572562], [0.842888, 1.562227, 6.713162], [3.997877, 4.716148, 5.427309], [3.71068, 8.241869, 15.046327], [4.970248, 6.267646, 16.410728], [4.965667, 9.424082, 17.272479], [3.323802, 7.354554, 18.37136], [1.665859, 5.245701, 19.403802], [4.963649, 8.347629, 1.045555], [3.296963, 6.318831, 2.1562], [3.351021, 9.398101, 3.056713], [4.776999, 7.369775, 4.32224], [2.766124, 5.677046, 14.003611], [5.813313, 8.891391, 12.662857], [4.105117, 6.81081, 11.809172], [4.112405, 9.958222, 10.738628], [2.469638, 7.84899, 9.708755], [4.118737, 5.740565, 8.682412], [4.116221, 8.913224, 7.57575], [2.518333, 6.770651, 6.654278], [5.516036, 10.027606, 5.382511], [5.131992, 3.099929, 15.082501], [6.590141, 1.08804, 16.357321], [6.655734, 4.157164, 17.238848], [4.976988, 2.130586, 18.354939], [3.323068, 0.006835, 19.388712], [6.623522, 3.123739, 1.035832], [4.97693, 1.061288, 2.136243], [4.988156, 4.205155, 3.008709], [6.283969, 2.214911, 4.352407], [4.493313, 0.410215, 14.035231], [7.370332, 3.661258, 12.781428], [5.838683, 1.497994, 11.801896], [5.805196, 4.737206, 10.742038], [4.136297, 2.609232, 9.713085], [5.817614, 0.483251, 8.712747], [5.802431, 3.666705, 7.592428], [4.157028, 1.570259, 6.704293], [7.169923, 4.79124, 5.396802], [6.790785, 8.364489, 15.096322], [8.236402, 6.311302, 16.342939], [8.262022, 9.410561, 17.270262], [6.648605, 7.357806, 18.366978], [4.977244, 5.238918, 19.392387], [8.264487, 8.346487, 1.03144], [6.640581, 6.297844, 2.132613], [6.660399, 9.398415, 3.045621], [8.078153, 7.364799, 4.303962], [5.895406, 5.752223, 13.976673], [9.014309, 8.931939, 12.659658], [7.454092, 6.74224, 11.857276], [7.445388, 9.946745, 10.711061], [5.80843, 7.883828, 9.70984], [7.426013, 5.748286, 8.693458], [7.426209, 8.910379, 7.541995], [5.799086, 6.793176, 6.705494], [8.955957, 9.951213, 5.422092], [8.632799, 3.032092, 15.077293], [9.934842, 1.043238, 16.412866], [9.921796, 4.204369, 17.283859], [8.281316, 2.132738, 18.379212], [6.624614, 0.019408, 19.400887], [9.921643, 3.122143, 1.052924], [8.255942, 1.092009, 2.161266], [8.309641, 4.17076, 3.061736], [9.741783, 2.144209, 4.328109], [7.743051, 0.476183, 14.0385], [0.807171, 3.640954, 12.70837], [9.02758, 1.538364, 11.776337], [9.085382, 4.736301, 10.740245], [7.437014, 2.651742, 9.689162], [9.043029, 0.489757, 8.707988], [9.071033, 3.689935, 7.573326], [7.488736, 1.542847, 6.651289], [0.556156, 4.803968, 5.387211], [0.177887, 8.339887, 15.06171], [1.631359, 6.316175, 16.338431], [1.703347, 9.375524, 17.233175], [0.02527, 7.360036, 18.352665], [8.280415, 5.236156, 19.391935], [1.664897, 8.349593, 1.032808], [9.935916, 6.2868, 2.136741], [0.028095, 9.42615, 3.007136], [1.343245, 7.438969, 4.342695], [9.405948, 5.654272, 14.03012], [2.422265, 8.926346, 12.79042], [0.834403, 6.787286, 11.836959], [0.862829, 9.967593, 10.74812], [9.055231, 7.884887, 9.724058], [0.814175, 5.741754, 8.682356], [0.846455, 8.897723, 7.601182], [9.105357, 6.809201, 6.691348], [2.218315, 10.019604, 5.398749]]}}, {"cell": "Σ5(310) tilt boundary with one Re", "site": "in place of one Ta, 0.1 Å from site 2, 13 neighbours at 2.59–3.41 Å and the next at 4.51", "energy_from_the_grain_eV": 0.078, "k_mesh": [3, 3, 2], "energy_eV": -1074903.6968133328, "stress_GPa": [[4.4129, -0.5246, -0.1069], [-0.5246, 2.5856, 0.0887], [-0.1069, 0.0887, 0.0994]], "total_site_moment_bohr_magnetons": 0.0, "start_made_by": "relaxation in the learned potential PET-OMat", "start_angstrom": {"symbols": ["Ta", "Ta", "Ta", "Ta", "Ta", "Ta", "Ta", "Ta", "Ta", "Ta", "Ta", "Ta", "Ta", "Ta", "Ta", "Ta", "Re", "Ta", "Ta", "Ta", "Ta", "Ta", "Ta", "Ta", "Ta", "Ta", "Ta", "Ta", "Ta", "Ta", "Ta", "Ta", "Ta", "Ta", "Ta", "Ta", "Ta", "Ta", "Ta", "Ta", "Ta", "Ta", "Ta", "Ta", "Ta", "Ta", "Ta", "Ta", "Ta", "Ta", "Ta", "Ta", "Ta", "Ta", "Ta", "Ta", "Ta", "Ta", "Ta", "Ta", "Ta", "Ta", "Ta", "Ta", "Ta", "Ta", "Ta", "Ta", "Ta", "Ta", "Ta", "Ta", "Ta", "Ta", "Ta", "Ta", "Ta", "Ta", "Ta", "Ta", "Ta", "Ta", "Ta", "Ta", "Ta", "Ta", "Ta", "Ta", "Ta", "Ta", "Ta", "Ta", "Ta", "Ta", "Ta", "Ta", "Ta", "Ta", "Ta", "Ta", "Ta", "Ta", "Ta", "Ta", "Ta", "Ta", "Ta", "Ta"], "cell": [[9.9156, 0.0, 0.0], [0.0, 10.45196, 0.0], [0.0, 0.0, 19.384134]], "positions": [[1.889213, 3.088988, 15.079279], [3.281829, 1.073347, 16.371215], [3.310779, 4.177513, 17.264356], [1.663066, 2.131876, 18.373137], [9.915882, 0.017185, 19.399054], [3.298064, 3.132467, 1.030303], [1.669998, 1.077598, 2.162421], [1.672842, 4.212044, 3.000381], [2.931918, 2.284061, 4.397883], [1.073518, 0.462761, 14.016042], [4.112215, 3.673049, 12.718189], [2.498842, 1.542966, 11.82643], [2.503179, 4.726322, 10.714327], [0.837844, 2.619754, 9.732383], [2.465017, 0.515284, 8.639296], [2.476776, 3.624285, 7.533913], [0.848053, 1.580698, 6.7424], [3.965754, 4.780617, 5.414519], [3.538234, 8.317748, 15.087125], [4.935961, 6.300266, 16.37156], [4.960752, 9.406169, 17.271109], [3.317721, 7.363777, 18.37726], [1.653927, 5.250192, 19.402434], [4.936563, 8.361279, 1.054959], [3.302943, 6.332744, 2.151892], [3.347098, 9.40625, 3.098434], [4.827352, 7.364055, 4.293284], [2.722865, 5.699035, 14.016489], [5.760624, 8.89382, 12.723558], [4.143422, 6.772553, 11.819989], [4.15321, 9.953905, 10.716711], [2.49282, 7.846268, 9.690928], [4.126272, 5.71727, 8.662551], [4.118484, 8.917992, 7.543883], [2.520247, 6.773589, 6.655915], [5.685378, 9.947007, 5.435881], [5.197892, 3.085045, 15.079343], [6.585492, 1.070932, 16.372544], [6.614884, 4.178886, 17.262475], [4.967745, 2.131425, 18.372971], [3.305747, 0.02145, 19.407017], [6.605517, 3.124073, 1.044325], [4.926403, 1.092553, 2.167103], [4.985625, 4.196857, 3.023283], [6.3601, 2.193448, 4.337779], [4.374068, 0.469009, 14.012763], [7.415955, 3.668722, 12.721155], [5.794917, 1.546001, 11.825476], [5.804155, 4.724258, 10.721192], [4.139938, 2.608358, 9.69127], [5.784037, 0.490332, 8.658751], [5.802875, 3.654845, 7.560218], [4.187218, 1.525144, 6.630263], [7.195494, 4.793839, 5.38789], [6.842579, 8.312581, 15.085402], [8.241835, 6.299427, 16.366057], [8.268288, 9.403087, 17.262919], [6.622509, 7.35875, 18.366572], [4.960719, 5.24466, 19.394881], [8.254338, 8.353858, 1.026805], [6.631749, 6.299074, 2.132236], [6.64074, 9.431693, 3.015482], [8.013568, 7.418607, 4.335368], [6.031025, 5.690722, 14.017127], [9.067993, 8.892994, 12.727709], [7.450772, 6.770691, 11.829648], [7.455838, 9.95126, 10.729549], [5.791451, 7.83728, 9.702076], [7.44762, 5.705111, 8.676014], [7.465364, 8.885995, 7.590491], [5.824999, 6.789979, 6.696995], [8.938321, 9.969259, 5.437941], [8.50216, 3.081802, 15.081796], [9.894363, 1.071355, 16.372285], [9.919211, 4.180256, 17.26276], [8.272337, 2.132014, 18.370794], [6.607616, 0.020119, 19.40544], [9.897089, 3.122238, 1.037564], [8.25009, 1.098146, 2.145239], [8.311299, 4.16476, 3.050716], [9.769395, 2.133586, 4.396685], [7.674725, 0.465285, 14.013141], [0.809579, 3.666892, 12.713217], [9.098741, 1.542057, 11.831536], [9.105491, 4.724345, 10.721396], [7.452103, 2.605602, 9.694193], [9.113862, 0.501973, 8.657163], [9.124467, 3.631278, 7.544802], [7.477372, 1.543857, 6.660528], [0.654451, 4.770154, 5.386494], [0.249118, 8.30561, 15.081089], [1.633045, 6.29816, 16.376307], [1.657038, 9.406534, 17.269113], [0.012735, 7.361744, 18.371403], [8.266049, 5.242852, 19.397426], [1.658325, 8.36512, 1.056755], [9.906974, 6.319811, 2.1516], [0.009371, 9.442196, 3.025232], [1.37109, 7.479966, 4.347276], [9.349537, 5.683426, 14.020778], [2.460729, 8.894471, 12.719315], [0.839116, 6.773202, 11.824037], [0.844471, 9.95565, 10.725817], [9.101301, 7.835022, 9.707216], [0.83581, 5.700904, 8.661024], [0.849589, 8.871248, 7.581194], [9.132954, 6.758015, 6.673221], [2.11098, 10.166521, 5.412512]]}, "relaxed_by_dft_angstrom": {"symbols": ["Ta", "Ta", "Ta", "Ta", "Ta", "Ta", "Ta", "Ta", "Ta", "Ta", "Ta", "Ta", "Ta", "Ta", "Ta", "Ta", "Re", "Ta", "Ta", "Ta", "Ta", "Ta", "Ta", "Ta", "Ta", "Ta", "Ta", "Ta", "Ta", "Ta", "Ta", "Ta", "Ta", "Ta", "Ta", "Ta", "Ta", "Ta", "Ta", "Ta", "Ta", "Ta", "Ta", "Ta", "Ta", "Ta", "Ta", "Ta", "Ta", "Ta", "Ta", "Ta", "Ta", "Ta", "Ta", "Ta", "Ta", "Ta", "Ta", "Ta", "Ta", "Ta", "Ta", "Ta", "Ta", "Ta", "Ta", "Ta", "Ta", "Ta", "Ta", "Ta", "Ta", "Ta", "Ta", "Ta", "Ta", "Ta", "Ta", "Ta", "Ta", "Ta", "Ta", "Ta", "Ta", "Ta", "Ta", "Ta", "Ta", "Ta", "Ta", "Ta", "Ta", "Ta", "Ta", "Ta", "Ta", "Ta", "Ta", "Ta", "Ta", "Ta", "Ta", "Ta", "Ta", "Ta", "Ta", "Ta"], "cell": [[9.9156, 0.0, 0.0], [0.0, 10.45196, 0.0], [0.0, 0.0, 19.384134]], "positions": [[1.77258, 3.152578, 15.11889], [3.255281, 1.089626, 16.321626], [3.318793, 4.164888, 17.256464], [1.673949, 2.13354, 18.362724], [9.922857, 0.011471, 19.396902], [3.296699, 3.125057, 1.02381], [1.681833, 1.057072, 2.143425], [1.659359, 4.20837, 2.986903], [2.911255, 2.254518, 4.375503], [1.004387, 0.492287, 14.007321], [4.096692, 3.691003, 12.743563], [2.518686, 1.537375, 11.84811], [2.51197, 4.730069, 10.716545], [0.840823, 2.623933, 9.737832], [2.47002, 0.522081, 8.630137], [2.489387, 3.612829, 7.557114], [0.844427, 1.605053, 6.737163], [4.023519, 4.718828, 5.451896], [3.578952, 8.30842, 15.090024], [4.937883, 6.294746, 16.396454], [4.928239, 9.428238, 17.290973], [3.31645, 7.363029, 18.394724], [1.649383, 5.252456, 19.406685], [4.923369, 8.353036, 1.070705], [3.297257, 6.329015, 2.163171], [3.364934, 9.392681, 3.143712], [4.905214, 7.298886, 4.271738], [2.657075, 5.74926, 13.984131], [5.777996, 8.879946, 12.68103], [4.122709, 6.788139, 11.807267], [4.141271, 9.961433, 10.7063], [2.497031, 7.853085, 9.679541], [4.121421, 5.717049, 8.655044], [4.107717, 8.931156, 7.522413], [2.545089, 6.777928, 6.630325], [5.74893, 9.918894, 5.440165], [5.262621, 3.045199, 15.065185], [6.599502, 1.047407, 16.387287], [6.625768, 4.180225, 17.259851], [4.95601, 2.131207, 18.36184], [3.306802, 0.021264, 19.409528], [6.606183, 3.121787, 1.055449], [4.910506, 1.090557, 2.175347], [4.963118, 4.203091, 3.022422], [6.349827, 2.19654, 4.339787], [4.472646, 0.421774, 14.017294], [7.41035, 3.684417, 12.741205], [5.781061, 1.573162, 11.806802], [5.801529, 4.73526, 10.733601], [4.143705, 2.605829, 9.690341], [5.778206, 0.488381, 8.641834], [5.811865, 3.647149, 7.581698], [4.20915, 1.534879, 6.604371], [7.122087, 4.817632, 5.387765], [6.735307, 8.372393, 15.109798], [8.216879, 6.319064, 16.322538], [8.276513, 9.391111, 17.257661], [6.630124, 7.362609, 18.357855], [4.963734, 5.236649, 19.393085], [8.257465, 8.352438, 1.020816], [6.647829, 6.269854, 2.110963], [6.63164, 9.428503, 2.99076], [7.983871, 7.420831, 4.311684], [5.967798, 5.715552, 14.007208], [9.052096, 8.908053, 12.745201], [7.475347, 6.756916, 11.846499], [7.470224, 9.960797, 10.720567], [5.794106, 7.83775, 9.699009], [7.463658, 5.709454, 8.673421], [7.491913, 8.877443, 7.603107], [5.814677, 6.809716, 6.714345], [8.970337, 9.946756, 5.477668], [8.528977, 3.074911, 15.09266], [9.895122, 1.067047, 16.399446], [9.887989, 4.203846, 17.28415], [8.268212, 2.133003, 18.386194], [6.596626, 0.020705, 19.408925], [9.887006, 3.120959, 1.050321], [8.242346, 1.100749, 2.146631], [8.340319, 4.164499, 3.08917], [9.79794, 2.086497, 4.376079], [7.604056, 0.514564, 13.975554], [0.825636, 3.655102, 12.692011], [9.081204, 1.559566, 11.818269], [9.106954, 4.725881, 10.720814], [7.453213, 2.615539, 9.691108], [9.113502, 0.515463, 8.652517], [9.123846, 3.63877, 7.533917], [7.4772, 1.545626, 6.657975], [0.720244, 4.737843, 5.406485], [0.308426, 8.275646, 15.065385], [1.64431, 6.281289, 16.391339], [1.672923, 9.409773, 17.267197], [0.006021, 7.365718, 18.364513], [8.26478, 5.243131, 19.395022], [1.663356, 8.36174, 1.073397], [9.896419, 6.322341, 2.147631], [-0.003338, 9.463864, 3.029754], [1.325736, 7.47165, 4.346809], [9.438521, 5.646314, 14.031117], [2.451377, 8.911397, 12.742059], [0.830721, 6.799206, 11.810417], [0.847262, 9.965541, 10.732585], [9.107545, 7.830411, 9.70829], [0.83643, 5.704427, 8.642905], [0.856708, 8.857391, 7.598187], [9.143935, 6.7573, 6.642987], [2.069596, 10.153779, 5.439708]]}}, {"cell": "Σ5(310) tilt boundary with one Re", "site": "in place of one Ta, 0.1 Å from site 3, 8 neighbours at 2.73–2.80 Å and the next at 3.29", "energy_from_the_grain_eV": 0.162, "k_mesh": [3, 3, 2], "energy_eV": -1074903.6144371398, "stress_GPa": [[4.3182, -0.4236, -0.2193], [-0.4236, 2.5971, 0.0419], [-0.2193, 0.0419, 0.0385]], "total_site_moment_bohr_magnetons": 0.0, "start_made_by": "relaxation in the learned potential PET-OMat", "start_angstrom": {"symbols": ["Ta", "Ta", "Ta", "Ta", "Ta", "Ta", "Ta", "Ta", "Ta", "Ta", "Ta", "Ta", "Ta", "Ta", "Ta", "Ta", "Ta", "Ta", "Ta", "Ta", "Ta", "Ta", "Ta", "Ta", "Ta", "Ta", "Ta", "Ta", "Ta", "Ta", "Ta", "Ta", "Ta", "Ta", "Ta", "Ta", "Ta", "Ta", "Ta", "Ta", "Ta", "Ta", "Ta", "Ta", "Ta", "Ta", "Ta", "Ta", "Ta", "Ta", "Ta", "Ta", "Ta", "Ta", "Ta", "Ta", "Ta", "Ta", "Ta", "Ta", "Ta", "Ta", "Ta", "Ta", "Ta", "Re", "Ta", "Ta", "Ta", "Ta", "Ta", "Ta", "Ta", "Ta", "Ta", "Ta", "Ta", "Ta", "Ta", "Ta", "Ta", "Ta", "Ta", "Ta", "Ta", "Ta", "Ta", "Ta", "Ta", "Ta", "Ta", "Ta", "Ta", "Ta", "Ta", "Ta", "Ta", "Ta", "Ta", "Ta", "Ta", "Ta", "Ta", "Ta", "Ta", "Ta", "Ta", "Ta"], "cell": [[9.9156, 0.0, 0.0], [0.0, 10.45196, 0.0], [0.0, 0.0, 19.384134]], "positions": [[1.984104, 3.010136, 15.055841], [3.296329, 1.045955, 16.3771], [3.306211, 4.179678, 17.254442], [1.672264, 2.120569, 18.368371], [9.922466, 0.010075, 19.39771], [3.302347, 3.120531, 1.036539], [1.656568, 1.076492, 2.142907], [1.685437, 4.181305, 3.035158], [3.076587, 2.169345, 4.333357], [1.024941, 0.458185, 14.00321], [4.142804, 3.67258, 12.703798], [2.481879, 1.562331, 11.855643], [2.485678, 4.730832, 10.746724], [0.835686, 2.622284, 9.719114], [2.48131, 0.502844, 8.691424], [2.48965, 3.68473, 7.586508], [0.867933, 1.564053, 6.691149], [3.910731, 4.776763, 5.40153], [3.603029, 8.250977, 15.065849], [4.948699, 6.27298, 16.376352], [4.964609, 9.397845, 17.270517], [3.312298, 7.343364, 18.356448], [1.658547, 5.234539, 19.38782], [4.953051, 8.344065, 1.038191], [3.306303, 6.301117, 2.141877], [3.334897, 9.407337, 3.030549], [4.718478, 7.403125, 4.332344], [2.800106, 5.627244, 14.031536], [5.818959, 8.857502, 12.706471], [4.124603, 6.792427, 11.834441], [4.14641, 9.962173, 10.74349], [2.488914, 7.845311, 9.712304], [4.132369, 5.733, 8.683186], [4.144089, 8.910166, 7.582553], [2.519532, 6.792758, 6.686418], [5.553287, 10.009865, 5.394103], [5.193542, 3.101286, 15.072502], [6.587826, 1.080655, 16.367524], [6.626796, 4.168378, 17.266305], [4.977415, 2.128508, 18.370727], [3.308908, 0.005136, 19.393599], [6.608087, 3.12114, 1.040463], [4.961866, 1.076064, 2.147005], [4.989349, 4.182859, 3.035608], [6.381167, 2.175145, 4.332597], [4.387357, 0.442249, 14.013678], [7.404347, 3.668167, 12.740094], [5.803155, 1.550729, 11.839725], [5.831809, 4.778947, 10.735471], [4.140257, 2.621848, 9.714924], [5.785101, 0.502635, 8.683548], [5.794219, 3.687766, 7.583134], [4.17131, 1.565992, 6.692933], [7.223022, 4.774819, 5.400469], [6.832386, 8.332201, 15.11663], [8.251426, 6.280726, 16.36958], [8.259387, 9.408715, 17.277366], [6.623319, 7.352357, 18.374074], [4.96153, 5.235982, 19.397213], [8.257653, 8.34544, 1.038734], [6.612856, 6.302759, 2.145722], [6.642706, 9.40774, 3.037687], [8.031401, 7.397898, 4.33201], [6.019353, 5.779287, 13.928678], [9.018115, 8.843564, 12.687048], [7.443719, 6.802707, 11.768903], [7.455766, 9.98606, 10.709946], [5.818267, 7.839577, 9.719644], [7.439884, 5.726276, 8.659731], [7.446901, 8.912379, 7.572258], [5.822956, 6.791686, 6.678917], [8.87502, 10.003683, 5.395849], [8.518691, 3.110991, 15.075558], [9.894959, 1.071494, 16.370968], [9.943778, 4.16256, 17.258133], [8.279786, 2.130278, 18.370412], [6.615984, 0.013009, 19.402476], [9.913404, 3.12212, 1.035811], [8.26772, 1.076851, 2.147109], [8.298706, 4.182572, 3.034765], [9.688932, 2.169613, 4.33238], [7.704983, 0.462696, 14.025285], [0.790327, 3.708585, 12.777296], [9.104879, 1.56989, 11.842875], [9.086903, 4.773769, 10.762222], [7.450905, 2.631205, 9.711661], [9.094806, 0.504057, 8.683754], [9.103745, 3.686239, 7.58874], [7.479187, 1.565478, 6.687618], [0.612972, 4.77119, 5.405432], [0.150688, 8.344759, 15.097881], [1.611841, 6.302117, 16.330193], [1.662804, 9.382551, 17.251439], [0.021196, 7.3472, 18.35455], [8.270258, 5.237379, 19.393339], [1.648132, 8.343045, 1.029608], [9.919447, 6.301886, 2.139569], [0.03226, 9.40505, 3.030889], [1.419838, 7.393892, 4.331374], [9.137059, 5.81272, 13.893024], [2.458632, 8.909596, 12.750085], [0.869064, 6.774139, 11.849074], [0.851085, 9.959937, 10.741011], [9.076473, 7.833467, 9.729097], [0.827715, 5.731469, 8.691369], [0.839275, 8.910424, 7.585895], [9.135054, 6.792493, 6.68389], [2.258218, 10.000548, 5.395572]]}, "relaxed_by_dft_angstrom": {"symbols": ["Ta", "Ta", "Ta", "Ta", "Ta", "Ta", "Ta", "Ta", "Ta", "Ta", "Ta", "Ta", "Ta", "Ta", "Ta", "Ta", "Ta", "Ta", "Ta", "Ta", "Ta", "Ta", "Ta", "Ta", "Ta", "Ta", "Ta", "Ta", "Ta", "Ta", "Ta", "Ta", "Ta", "Ta", "Ta", "Ta", "Ta", "Ta", "Ta", "Ta", "Ta", "Ta", "Ta", "Ta", "Ta", "Ta", "Ta", "Ta", "Ta", "Ta", "Ta", "Ta", "Ta", "Ta", "Ta", "Ta", "Ta", "Ta", "Ta", "Ta", "Ta", "Ta", "Ta", "Ta", "Ta", "Re", "Ta", "Ta", "Ta", "Ta", "Ta", "Ta", "Ta", "Ta", "Ta", "Ta", "Ta", "Ta", "Ta", "Ta", "Ta", "Ta", "Ta", "Ta", "Ta", "Ta", "Ta", "Ta", "Ta", "Ta", "Ta", "Ta", "Ta", "Ta", "Ta", "Ta", "Ta", "Ta", "Ta", "Ta", "Ta", "Ta", "Ta", "Ta", "Ta", "Ta", "Ta", "Ta"], "cell": [[9.9156, 0.0, 0.0], [0.0, 10.45196, 0.0], [0.0, 0.0, 19.384134]], "positions": [[2.062365, 2.995646, 15.051979], [3.332691, 1.046323, 16.409429], [3.301035, 4.205442, 17.280982], [1.69714, 2.132128, 18.383172], [9.942247, 0.021158, 19.400154], [3.308033, 3.123392, 1.051982], [1.664545, 1.089987, 2.155181], [1.731865, 4.160063, 3.098572], [3.227739, 2.086546, 4.288591], [0.884271, 0.530544, 13.934111], [4.141589, 3.637147, 12.676489], [2.434049, 1.573825, 11.84216], [2.451965, 4.731569, 10.752469], [0.812937, 2.639488, 9.71193], [2.450092, 0.504971, 8.700527], [2.446376, 3.703799, 7.566911], [0.872044, 1.553419, 6.669764], [3.990256, 4.74188, 5.412585], [3.713354, 8.221032, 15.066075], [4.998673, 6.237804, 16.401217], [4.996094, 9.403367, 17.291872], [3.322705, 7.3487, 18.344361], [1.680193, 5.238202, 19.387125], [4.979776, 8.341145, 1.050833], [3.304773, 6.300084, 2.146789], [3.338561, 9.426295, 3.023102], [4.671424, 7.424804, 4.343922], [2.898284, 5.604789, 14.026175], [5.803128, 8.842666, 12.731172], [4.07481, 6.821051, 11.813825], [4.122113, 9.950341, 10.767701], [2.466225, 7.842155, 9.722601], [4.112846, 5.72846, 8.67012], [4.139849, 8.883506, 7.603634], [2.519574, 6.780962, 6.661262], [5.441075, 10.058021, 5.390376], [5.118573, 3.156106, 15.094981], [6.577266, 1.098625, 16.333268], [6.676198, 4.159523, 17.249161], [5.01132, 2.138297, 18.362208], [3.333477, 0.004716, 19.392551], [6.632864, 3.122127, 1.023731], [5.014216, 1.049051, 2.122649], [5.00468, 4.191292, 3.008488], [6.355488, 2.171383, 4.318064], [4.296711, 0.454013, 13.977668], [7.355207, 3.649822, 12.764571], [5.789041, 1.525633, 11.837771], [5.815022, 4.781276, 10.736261], [4.118336, 2.626229, 9.714858], [5.774782, 0.499144, 8.685647], [5.800878, 3.677147, 7.597294], [4.136561, 1.591708, 6.733633], [7.285338, 4.721189, 5.428617], [6.841056, 8.331434, 15.152644], [8.293383, 6.282402, 16.402917], [8.255534, 9.440167, 17.301673], [6.650605, 7.359952, 18.381667], [4.982805, 5.244163, 19.399497], [8.268886, 8.341843, 1.050788], [6.623966, 6.31396, 2.146746], [6.682834, 9.385645, 3.097392], [8.170478, 7.3185, 4.287554], [5.930204, 5.805924, 13.883804], [9.004058, 8.817432, 12.668482], [7.395258, 6.816991, 11.748619], [7.430558, 9.990531, 10.708883], [5.800544, 7.838974, 9.716509], [7.414962, 5.718748, 8.652647], [7.406348, 8.927836, 7.555127], [5.832105, 6.774483, 6.661242], [8.932345, 9.972847, 5.403539], [8.599589, 3.050193, 15.047857], [9.945852, 1.05346, 16.391675], [9.987736, 4.166901, 17.241255], [8.299851, 2.137858, 18.355721], [6.639744, 0.015412, 19.405519], [9.94767, 3.124357, 1.049491], [8.271838, 1.073682, 2.150448], [8.296987, 4.204471, 3.016529], [9.625895, 2.204415, 4.344926], [7.750644, 0.428644, 14.00503], [0.745522, 3.722663, 12.819248], [9.070766, 1.599159, 11.817305], [9.066839, 4.784628, 10.785241], [7.433112, 2.626843, 9.712984], [9.079546, 0.505832, 8.668794], [9.10205, 3.664784, 7.59694], [7.475338, 1.552404, 6.666014], [0.480859, 4.837506, 5.385498], [0.048039, 8.405098, 15.136236], [1.617497, 6.316906, 16.280872], [1.694122, 9.376859, 17.233976], [0.061764, 7.359639, 18.335914], [8.302843, 5.234952, 19.380457], [1.668977, 8.347564, 1.0182], [9.974503, 6.272317, 2.115074], [0.042099, 9.414214, 3.00836], [1.383926, 7.406373, 4.322691], [8.97379, 5.857908, 13.843736], [2.405669, 8.904488, 12.80611], [0.860433, 6.766225, 11.885126], [0.836219, 9.958358, 10.75391], [9.052111, 7.835784, 9.732132], [0.821243, 5.73381, 8.697587], [0.846175, 8.901786, 7.611143], [9.105854, 6.823043, 6.722513], [2.317303, 9.95275, 5.430812]]}}, {"cell": "clean Σ5(210) tilt boundary", "k_mesh": [3, 5, 2], "energy_eV": -835308.8032134116, "stress_GPa": [[0.7953, 0.0157, -0.1755], [0.0157, 1.0416, 0.3076], [-0.1755, 0.3076, 0.9779]], "total_site_moment_bohr_magnetons": 0.0, "start_made_by": "relaxation in the learned potential PET-OMat", "start_angstrom": {"symbols": ["Ta", "Ta", "Ta", "Ta", "Ta", "Ta", "Ta", "Ta", "Ta", "Ta", "Ta", "Ta", "Ta", "Ta", "Ta", "Ta", "Ta", "Ta", "Ta", "Ta", "Ta", "Ta", "Ta", "Ta", "Ta", "Ta", "Ta", "Ta", "Ta", "Ta", "Ta", "Ta", "Ta", "Ta", "Ta", "Ta", "Ta", "Ta", "Ta", "Ta", "Ta", "Ta", "Ta", "Ta", "Ta", "Ta", "Ta", "Ta", "Ta", "Ta", "Ta", "Ta", "Ta", "Ta", "Ta", "Ta", "Ta", "Ta", "Ta", "Ta", "Ta", "Ta", "Ta", "Ta", "Ta", "Ta", "Ta", "Ta", "Ta", "Ta", "Ta", "Ta", "Ta", "Ta", "Ta", "Ta", "Ta", "Ta", "Ta", "Ta", "Ta", "Ta", "Ta", "Ta"], "cell": [[9.9156, 0.0, 0.0], [0.0, 7.390652, -0.0], [-0.110173, -1.354953, 21.16825]], "positions": [[2.331821, 5.720113, 16.46456], [0.707757, 3.437848, 17.27122], [2.367544, 1.198331, 17.72173], [0.707716, -0.966713, 18.577754], [2.358245, 4.180233, 19.387665], [0.709623, 1.94522, 20.054784], [2.362654, -0.242961, 20.779695], [0.817582, 6.259807, 0.418793], [2.470614, 4.071626, 1.143704], [0.821991, 1.836613, 1.810823], [2.47252, 6.983559, 2.620734], [0.812692, 4.818515, 3.476759], [2.47248, 2.578999, 3.927269], [0.848415, 0.296733, 4.733928], [2.388651, 2.924441, 15.149951], [0.732901, 0.554519, 15.19056], [2.448808, 5.698879, 13.828199], [0.764346, 3.420771, 13.027837], [2.407358, 1.151519, 12.613244], [0.765947, 6.351472, 11.695096], [2.420421, 4.150055, 10.894097], [0.759815, 1.866792, 10.304392], [2.41429, -0.334626, 9.503392], [0.772878, 4.865328, 8.585244], [2.41589, 2.596075, 8.170651], [0.731429, 0.317967, 7.370289], [2.447335, 5.462327, 6.007928], [0.791585, 3.092405, 6.048538], [5.637021, 5.720113, 16.46456], [4.012957, 3.437848, 17.27122], [5.672744, 1.198331, 17.72173], [4.012916, -0.966713, 18.577754], [5.663445, 4.180233, 19.387665], [4.014823, 1.94522, 20.054784], [5.667854, -0.242961, 20.779695], [4.122782, 6.259807, 0.418793], [5.775814, 4.071626, 1.143704], [4.127191, 1.836613, 1.810823], [5.77772, 6.983559, 2.620734], [4.117892, 4.818515, 3.476759], [5.77768, 2.578999, 3.927269], [4.153615, 0.296733, 4.733928], [5.693851, 2.924441, 15.149951], [4.038101, 0.554519, 15.19056], [5.754008, 5.698879, 13.828199], [4.069546, 3.420771, 13.027837], [5.712558, 1.151519, 12.613244], [4.071147, 6.351472, 11.695096], [5.725621, 4.150055, 10.894097], [4.065015, 1.866792, 10.304392], [5.71949, -0.334626, 9.503392], [4.078078, 4.865328, 8.585244], [5.72109, 2.596075, 8.170651], [4.036629, 0.317967, 7.370289], [5.752535, 5.462327, 6.007928], [4.096785, 3.092405, 6.048538], [8.942221, 5.720113, 16.46456], [7.318157, 3.437848, 17.27122], [8.977944, 1.198331, 17.72173], [7.318116, -0.966713, 18.577754], [8.968645, 4.180233, 19.387665], [7.320023, 1.94522, 20.054784], [8.973054, -0.242961, 20.779695], [7.427982, 6.259807, 0.418793], [9.081014, 4.071626, 1.143704], [7.432391, 1.836613, 1.810823], [9.08292, 6.983559, 2.620734], [7.423092, 4.818515, 3.476759], [9.08288, 2.578999, 3.927269], [7.458815, 0.296733, 4.733928], [8.999051, 2.924441, 15.149951], [7.343301, 0.554519, 15.19056], [9.059208, 5.698879, 13.828199], [7.374746, 3.420771, 13.027837], [9.017758, 1.151519, 12.613244], [7.376347, 6.351472, 11.695096], [9.030821, 4.150055, 10.894097], [7.370215, 1.866792, 10.304392], [9.02469, -0.334626, 9.503392], [7.383278, 4.865328, 8.585244], [9.02629, 2.596075, 8.170651], [7.341829, 0.317967, 7.370289], [9.057735, 5.462327, 6.007928], [7.401985, 3.092405, 6.048538]]}, "relaxed_by_dft_angstrom": {"symbols": ["Ta", "Ta", "Ta", "Ta", "Ta", "Ta", "Ta", "Ta", "Ta", "Ta", "Ta", "Ta", "Ta", "Ta", "Ta", "Ta", "Ta", "Ta", "Ta", "Ta", "Ta", "Ta", "Ta", "Ta", "Ta", "Ta", "Ta", "Ta", "Ta", "Ta", "Ta", "Ta", "Ta", "Ta", "Ta", "Ta", "Ta", "Ta", "Ta", "Ta", "Ta", "Ta", "Ta", "Ta", "Ta", "Ta", "Ta", "Ta", "Ta", "Ta", "Ta", "Ta", "Ta", "Ta", "Ta", "Ta", "Ta", "Ta", "Ta", "Ta", "Ta", "Ta", "Ta", "Ta", "Ta", "Ta", "Ta", "Ta", "Ta", "Ta", "Ta", "Ta", "Ta", "Ta", "Ta", "Ta", "Ta", "Ta", "Ta", "Ta", "Ta", "Ta", "Ta", "Ta"], "cell": [[9.9156, 0.0, 0.0], [0.0, 7.390652, 0.0], [-0.110173, -1.354953, 21.16825]], "positions": [[2.364726, 5.75536, 16.463257], [0.719216, 3.47511, 17.212908], [2.372584, 1.212873, 17.732911], [0.716067, -0.950375, 18.573926], [2.365039, 4.183487, 19.363281], [0.711628, 1.952813, 20.061091], [2.363083, -0.239271, 20.784407], [0.817154, 6.256117, 0.414081], [2.468608, 4.064034, 1.137398], [0.815198, 1.833359, 1.835207], [2.464169, 6.967221, 2.624562], [0.807653, 4.803973, 3.465577], [2.461021, 2.541736, 3.985581], [0.815511, 0.261486, 4.735232], [2.391079, 2.833322, 15.153283], [0.73687, 0.506057, 15.173899], [2.424393, 5.732761, 13.83112], [0.758031, 3.450797, 13.090516], [2.407962, 1.176406, 12.5863], [0.762352, 6.370511, 11.702015], [2.417459, 4.134384, 10.928939], [0.762777, 1.882463, 10.269549], [2.417885, -0.353665, 9.496474], [0.772275, 4.84044, 8.612188], [2.422205, 2.56605, 8.107973], [0.755844, 0.284086, 7.367368], [2.443366, 5.51079, 6.024589], [0.789157, 3.183525, 6.045205], [5.669926, 5.75536, 16.463257], [4.024416, 3.47511, 17.212908], [5.677784, 1.212873, 17.732911], [4.021267, -0.950375, 18.573926], [5.670239, 4.183487, 19.363281], [4.016828, 1.952813, 20.061091], [5.668283, -0.239271, 20.784407], [4.122354, 6.256117, 0.414081], [5.773808, 4.064034, 1.137398], [4.120398, 1.833359, 1.835207], [5.769369, 6.967221, 2.624562], [4.112853, 4.803973, 3.465577], [5.766221, 2.541736, 3.985581], [4.120711, 0.261486, 4.735232], [5.696279, 2.833322, 15.153283], [4.04207, 0.506057, 15.173899], [5.729593, 5.732761, 13.83112], [4.063231, 3.450797, 13.090516], [5.713162, 1.176406, 12.5863], [4.067552, 6.370511, 11.702015], [5.722659, 4.134384, 10.928939], [4.067977, 1.882463, 10.269549], [5.723085, -0.353665, 9.496474], [4.077475, 4.84044, 8.612188], [5.727405, 2.56605, 8.107973], [4.061044, 0.284086, 7.367368], [5.748566, 5.51079, 6.024589], [4.094357, 3.183525, 6.045205], [8.975126, 5.75536, 16.463257], [7.329616, 3.47511, 17.212908], [8.982984, 1.212873, 17.732911], [7.326467, -0.950375, 18.573926], [8.975439, 4.183487, 19.363281], [7.322028, 1.952813, 20.061091], [8.973483, -0.239271, 20.784407], [7.427554, 6.256117, 0.414081], [9.079008, 4.064034, 1.137398], [7.425598, 1.833359, 1.835207], [9.074569, 6.967221, 2.624562], [7.418053, 4.803973, 3.465577], [9.071421, 2.541736, 3.985581], [7.425911, 0.261486, 4.735232], [9.001479, 2.833322, 15.153283], [7.34727, 0.506057, 15.173899], [9.034793, 5.732761, 13.83112], [7.368431, 3.450797, 13.090516], [9.018362, 1.176406, 12.5863], [7.372752, 6.370511, 11.702015], [9.027859, 4.134384, 10.928939], [7.373177, 1.882463, 10.269549], [9.028285, -0.353665, 9.496474], [7.382675, 4.84044, 8.612188], [9.032605, 2.56605, 8.107973], [7.366244, 0.284086, 7.367368], [9.053766, 5.51079, 6.024589], [7.399557, 3.183525, 6.045205]]}}, {"cell": "Σ5(210) tilt boundary with one Re", "site": "in place of one Ta, 0.1 Å from site 4, 8 neighbours at 2.62–2.85 Å and the next at 3.19", "energy_from_the_grain_eV": -0.033, "k_mesh": [3, 5, 2], "energy_eV": -836246.4563899403, "stress_GPa": [[1.4756, 0.0039, -0.1958], [0.0039, 1.4348, 0.3768], [-0.1958, 0.3768, 1.2504]], "total_site_moment_bohr_magnetons": 0.0, "start_made_by": "relaxation in the learned potential PET-OMat", "start_angstrom": {"symbols": ["Ta", "Re", "Ta", "Ta", "Ta", "Ta", "Ta", "Ta", "Ta", "Ta", "Ta", "Ta", "Ta", "Ta", "Ta", "Ta", "Ta", "Ta", "Ta", "Ta", "Ta", "Ta", "Ta", "Ta", "Ta", "Ta", "Ta", "Ta", "Ta", "Ta", "Ta", "Ta", "Ta", "Ta", "Ta", "Ta", "Ta", "Ta", "Ta", "Ta", "Ta", "Ta", "Ta", "Ta", "Ta", "Ta", "Ta", "Ta", "Ta", "Ta", "Ta", "Ta", "Ta", "Ta", "Ta", "Ta", "Ta", "Ta", "Ta", "Ta", "Ta", "Ta", "Ta", "Ta", "Ta", "Ta", "Ta", "Ta", "Ta", "Ta", "Ta", "Ta", "Ta", "Ta", "Ta", "Ta", "Ta", "Ta", "Ta", "Ta", "Ta", "Ta", "Ta", "Ta"], "cell": [[9.9156, 0.0, 0.0], [0.0, 7.390652, 0.0], [-0.110173, -1.354953, 21.16825]], "positions": [[2.307249, 5.715269, 16.48363], [0.721853, 3.486114, 17.248], [2.345052, 1.250211, 17.751214], [0.717532, -0.932538, 18.593703], [2.340628, 4.174367, 19.338061], [0.712465, 1.942477, 20.10569], [2.370375, -0.248619, 20.783297], [0.816629, 6.251144, 0.412382], [2.473798, 4.066964, 1.139267], [0.814331, 1.827695, 1.839595], [2.464927, 6.964546, 2.624783], [0.80827, 4.800652, 3.467126], [2.461688, 2.537831, 3.988741], [0.811164, 0.260611, 4.733477], [2.29727, 2.877723, 15.200493], [0.741583, 0.483399, 15.137445], [2.449434, 5.739743, 13.848361], [0.763178, 3.458945, 13.068532], [2.417458, 1.176522, 12.595613], [0.768064, 6.377267, 11.712859], [2.431109, 4.136097, 10.932394], [0.767178, 1.880346, 10.2781], [2.421766, -0.353745, 9.501603], [0.775994, 4.841343, 8.616008], [2.428102, 2.56624, 8.114071], [0.765246, 0.286247, 7.369395], [2.446129, 5.510495, 6.029769], [0.792606, 3.185713, 6.050639], [5.672729, 5.767574, 16.458155], [4.017178, 3.482388, 17.200737], [5.678218, 1.223114, 17.735167], [4.018151, -0.943343, 18.561963], [5.670598, 4.184059, 19.35333], [4.012735, 1.955645, 20.056786], [5.668495, -0.241879, 20.776292], [4.126248, 6.257175, 0.406846], [5.774427, 4.063759, 1.133032], [4.120261, 1.830753, 1.835222], [5.768333, 6.967219, 2.62265], [4.113746, 4.801998, 3.465362], [5.765986, 2.540334, 3.986636], [4.117589, 0.260335, 4.735921], [5.698335, 2.810265, 15.155904], [4.024641, 0.511727, 15.219706], [5.737899, 5.729077, 13.836016], [4.054429, 3.445986, 13.116447], [5.716199, 1.180246, 12.606963], [4.074255, 6.368476, 11.708131], [5.727203, 4.127512, 10.94847], [4.074651, 1.882009, 10.281291], [5.728118, -0.353428, 9.502448], [4.083438, 4.839379, 8.622613], [5.733095, 2.565331, 8.115359], [4.071205, 0.284895, 7.371593], [5.751091, 5.508855, 6.032857], [4.097408, 3.183211, 6.051462], [9.032731, 5.720068, 16.48114], [7.339519, 3.480127, 17.201335], [9.013442, 1.250817, 17.750839], [7.330631, -0.942919, 18.560807], [9.001975, 4.174839, 19.338124], [7.327774, 1.955899, 20.057212], [8.965818, -0.248954, 20.783035], [7.423772, 6.256838, 0.407315], [9.074607, 4.066664, 1.139141], [7.424202, 1.830603, 1.835349], [9.071992, 6.964121, 2.625708], [7.418802, 4.801555, 3.465113], [9.07087, 2.537403, 3.989365], [7.418796, 0.259848, 4.736085], [9.097999, 2.878411, 15.202175], [7.3692, 0.509484, 15.222831], [9.025272, 5.740553, 13.842412], [7.38343, 3.445416, 13.116355], [9.015454, 1.176997, 12.595673], [7.374751, 6.368961, 11.707926], [9.022255, 4.136376, 10.932292], [7.376, 1.882085, 10.280999], [9.034718, -0.353311, 9.50188], [7.384088, 4.839726, 8.621432], [9.038335, 2.566417, 8.113817], [7.377434, 0.284849, 7.371976], [9.056179, 5.511057, 6.024976], [7.401638, 3.18355, 6.051489]]}, "relaxed_by_dft_angstrom": {"symbols": ["Ta", "Re", "Ta", "Ta", "Ta", "Ta", "Ta", "Ta", "Ta", "Ta", "Ta", "Ta", "Ta", "Ta", "Ta", "Ta", "Ta", "Ta", "Ta", "Ta", "Ta", "Ta", "Ta", "Ta", "Ta", "Ta", "Ta", "Ta", "Ta", "Ta", "Ta", "Ta", "Ta", "Ta", "Ta", "Ta", "Ta", "Ta", "Ta", "Ta", "Ta", "Ta", "Ta", "Ta", "Ta", "Ta", "Ta", "Ta", "Ta", "Ta", "Ta", "Ta", "Ta", "Ta", "Ta", "Ta", "Ta", "Ta", "Ta", "Ta", "Ta", "Ta", "Ta", "Ta", "Ta", "Ta", "Ta", "Ta", "Ta", "Ta", "Ta", "Ta", "Ta", "Ta", "Ta", "Ta", "Ta", "Ta", "Ta", "Ta", "Ta", "Ta", "Ta", "Ta"], "cell": [[9.9156, 0.0, 0.0], [0.0, 7.390652, 0.0], [-0.110173, -1.354953, 21.16825]], "positions": [[2.274369, 5.664889, 16.47448], [0.721833, 3.444343, 17.310482], [2.356266, 1.227191, 17.768868], [0.718476, -0.955631, 18.595], [2.347249, 4.16158, 19.348614], [0.714518, 1.927651, 20.117883], [2.375312, -0.260221, 20.778159], [0.819277, 6.245344, 0.422635], [2.476579, 4.058385, 1.143545], [0.816973, 1.8245, 1.839987], [2.467669, 6.964783, 2.622236], [0.809084, 4.8022, 3.468568], [2.460908, 2.538285, 3.994541], [0.815502, 0.265208, 4.729125], [2.266272, 2.896567, 15.238521], [0.740867, 0.504443, 15.080703], [2.4388, 5.770167, 13.827403], [0.76007, 3.47041, 13.057641], [2.419383, 1.197462, 12.583197], [0.765291, 6.393002, 11.694795], [2.434572, 4.147527, 10.939427], [0.767154, 1.895238, 10.272927], [2.42497, -0.343411, 9.488673], [0.774542, 4.853694, 8.624649], [2.429214, 2.586595, 8.114906], [0.766478, 0.308077, 7.363703], [2.444139, 5.521788, 6.058527], [0.791943, 3.199356, 6.053283], [5.672838, 5.730826, 16.438884], [4.027055, 3.458594, 17.208494], [5.679297, 1.189497, 17.73639], [4.015507, -0.968878, 18.552034], [5.672218, 4.173911, 19.348119], [4.018839, 1.942269, 20.051469], [5.670927, -0.253442, 20.767109], [4.126772, 6.247028, 0.404537], [5.7762, 4.05614, 1.134406], [4.122469, 1.826898, 1.832465], [5.771247, 6.962631, 2.615793], [4.11338, 4.799186, 3.466265], [5.766511, 2.539108, 3.986857], [4.121481, 0.259011, 4.729644], [5.698196, 2.7901, 15.150543], [4.011761, 0.510881, 15.215583], [5.724499, 5.727026, 13.823395], [4.044469, 3.461677, 13.12732], [5.716345, 1.199652, 12.608751], [4.072488, 6.380169, 11.698152], [5.725378, 4.135546, 10.960501], [4.073448, 1.893966, 10.27855], [5.727305, -0.340623, 9.495083], [4.082626, 4.849397, 8.628237], [5.732459, 2.585754, 8.11669], [4.075673, 0.303852, 7.362719], [5.749648, 5.51929, 6.049249], [4.098826, 3.1937, 6.048289], [9.058756, 5.664303, 16.470391], [7.331609, 3.456142, 17.208805], [9.005852, 1.228052, 17.768298], [7.336783, -0.968101, 18.551355], [8.998913, 4.161807, 19.347761], [7.325473, 1.942355, 20.051547], [8.966651, -0.260154, 20.778748], [7.428308, 6.246527, 0.403787], [9.075647, 4.057859, 1.143293], [7.427519, 1.826749, 1.832532], [9.074625, 6.963852, 2.622028], [7.420408, 4.798337, 3.46539], [9.072389, 2.537779, 3.995384], [7.423457, 0.258695, 4.729432], [9.126837, 2.89519, 15.23834], [7.382804, 0.509382, 15.219019], [9.017255, 5.773247, 13.822866], [7.388575, 3.46365, 13.128529], [9.011961, 1.19921, 12.581908], [7.371655, 6.38104, 11.697402], [9.014039, 4.148008, 10.939156], [7.375815, 1.89427, 10.278491], [9.030297, -0.342165, 9.489272], [7.383018, 4.850133, 8.627587], [9.035772, 2.587363, 8.114574], [7.375165, 0.303557, 7.362737], [9.054919, 5.520477, 6.053589], [7.399353, 3.193061, 6.048179]]}}, {"cell": "Σ5(210) tilt boundary with one Re", "site": "in place of one Ta, 0.0 Å from site 8, 8 neighbours at 2.68–2.85 Å and the next at 3.29", "energy_from_the_grain_eV": 0.157, "k_mesh": [3, 5, 2], "energy_eV": -836246.2614868958, "stress_GPa": [[1.4055, 0.0012, -0.1931], [0.0012, 1.46, 0.1446], [-0.1931, 0.1446, 1.5008]], "total_site_moment_bohr_magnetons": 0.0, "start_made_by": "relaxation in the learned potential PET-OMat", "start_angstrom": {"symbols": ["Ta", "Ta", "Ta", "Re", "Ta", "Ta", "Ta", "Ta", "Ta", "Ta", "Ta", "Ta", "Ta", "Ta", "Ta", "Ta", "Ta", "Ta", "Ta", "Ta", "Ta", "Ta", "Ta", "Ta", "Ta", "Ta", "Ta", "Ta", "Ta", "Ta", "Ta", "Ta", "Ta", "Ta", "Ta", "Ta", "Ta", "Ta", "Ta", "Ta", "Ta", "Ta", "Ta", "Ta", "Ta", "Ta", "Ta", "Ta", "Ta", "Ta", "Ta", "Ta", "Ta", "Ta", "Ta", "Ta", "Ta", "Ta", "Ta", "Ta", "Ta", "Ta", "Ta", "Ta", "Ta", "Ta", "Ta", "Ta", "Ta", "Ta", "Ta", "Ta", "Ta", "Ta", "Ta", "Ta", "Ta", "Ta", "Ta", "Ta", "Ta", "Ta", "Ta", "Ta"], "cell": [[9.9156, 0.0, 0.0], [0.0, 7.390652, 0.0], [-0.110173, -1.354953, 21.16825]], "positions": [[2.309344, 5.767013, 16.527192], [0.715662, 3.452108, 17.220182], [2.330851, 1.173911, 17.766436], [0.708397, -0.962166, 18.610974], [2.340799, 4.221182, 19.360148], [0.707815, 1.982347, 20.081954], [2.324318, -0.24872, 20.744962], [0.81244, 6.254115, 0.425798], [2.468974, 4.062556, 1.131505], [0.81087, 1.834308, 1.830064], [2.461464, 6.975643, 2.61696], [0.806091, 4.806545, 3.463095], [2.459276, 2.54371, 3.985366], [0.808279, 0.264473, 4.731421], [2.392016, 2.848377, 15.16595], [0.748014, 0.516198, 15.084739], [2.456187, 5.735858, 13.862979], [0.769527, 3.453456, 13.102155], [2.417968, 1.180559, 12.592958], [0.773353, 6.379711, 11.729713], [2.427616, 4.138558, 10.939924], [0.772052, 1.887919, 10.276517], [2.424531, -0.349822, 9.506932], [0.77938, 4.843612, 8.62001], [2.431173, 2.569477, 8.113012], [0.768904, 0.286912, 7.371516], [2.44564, 5.511302, 6.028285], [0.792367, 3.186183, 6.048395], [5.658196, 5.744311, 16.461383], [4.01156, 3.467187, 17.225596], [5.674957, 1.210732, 17.744601], [4.021071, -0.948073, 18.571541], [5.664286, 4.180801, 19.361646], [4.004785, 1.95404, 20.059043], [5.663295, -0.240047, 20.778351], [4.117579, 6.257501, 0.408564], [5.769936, 4.059755, 1.132954], [4.115911, 1.83305, 1.830191], [5.765448, 6.969883, 2.619437], [4.110468, 4.805313, 3.460238], [5.763866, 2.543683, 3.985411], [4.113239, 0.26454, 4.731673], [5.699487, 2.817185, 15.166926], [4.033301, 0.495473, 15.214186], [5.756463, 5.735717, 13.833207], [4.07559, 3.455155, 13.103578], [5.720362, 1.17362, 12.603135], [4.076926, 6.370779, 11.710754], [5.733254, 4.136108, 10.938477], [4.078224, 1.88437, 10.277865], [5.731922, -0.350681, 9.502915], [4.083671, 4.844023, 8.619912], [5.736111, 2.569279, 8.11336], [4.073735, 0.28675, 7.371123], [5.75142, 5.513201, 6.026209], [4.098123, 3.186527, 6.049207], [9.006766, 5.757795, 16.527914], [7.333088, 3.463532, 17.225302], [9.020408, 1.170519, 17.7677], [7.314283, -0.949805, 18.572874], [8.987419, 4.218207, 19.360863], [7.325156, 1.953005, 20.060281], [9.002998, -0.250518, 20.743567], [7.422716, 6.256721, 0.409038], [9.071147, 4.062492, 1.131613], [7.421408, 1.832851, 1.830349], [9.069739, 6.975292, 2.617229], [7.41705, 4.805121, 3.460114], [9.068814, 2.543893, 3.985233], [7.418978, 0.264687, 4.731549], [9.006999, 2.840924, 15.167346], [7.366442, 0.491489, 15.214508], [9.056809, 5.730863, 13.864431], [7.380279, 3.450924, 13.101279], [9.026159, 1.178241, 12.593003], [7.385679, 6.370356, 11.711245], [9.039237, 4.138262, 10.939314], [7.380831, 1.884067, 10.277839], [9.039404, -0.349813, 9.50725], [7.390725, 4.844255, 8.619111], [9.041072, 2.569351, 8.112958], [7.38049, 0.28682, 7.371173], [9.056865, 5.511472, 6.025547], [7.401948, 3.186694, 6.04915]]}, "relaxed_by_dft_angstrom": {"symbols": ["Ta", "Ta", "Ta", "Re", "Ta", "Ta", "Ta", "Ta", "Ta", "Ta", "Ta", "Ta", "Ta", "Ta", "Ta", "Ta", "Ta", "Ta", "Ta", "Ta", "Ta", "Ta", "Ta", "Ta", "Ta", "Ta", "Ta", "Ta", "Ta", "Ta", "Ta", "Ta", "Ta", "Ta", "Ta", "Ta", "Ta", "Ta", "Ta", "Ta", "Ta", "Ta", "Ta", "Ta", "Ta", "Ta", "Ta", "Ta", "Ta", "Ta", "Ta", "Ta", "Ta", "Ta", "Ta", "Ta", "Ta", "Ta", "Ta", "Ta", "Ta", "Ta", "Ta", "Ta", "Ta", "Ta", "Ta", "Ta", "Ta", "Ta", "Ta", "Ta", "Ta", "Ta", "Ta", "Ta", "Ta", "Ta", "Ta", "Ta", "Ta", "Ta", "Ta", "Ta"], "cell": [[9.9156, 0.0, 0.0], [0.0, 7.390652, 0.0], [-0.110173, -1.354953, 21.16825]], "positions": [[2.314719, 5.774934, 16.554828], [0.722221, 3.464323, 17.198771], [2.333523, 1.195316, 17.778776], [0.71548, -0.946517, 18.602583], [2.340442, 4.228048, 19.356012], [0.712783, 2.000864, 20.083572], [2.322552, -0.235277, 20.74033], [0.817182, 6.270722, 0.436915], [2.469029, 4.079952, 1.134106], [0.815114, 1.845413, 1.83149], [2.46349, 6.988965, 2.622467], [0.807623, 4.820663, 3.468137], [2.461063, 2.556347, 3.986342], [0.813611, 0.279358, 4.740753], [2.392404, 2.813621, 15.154358], [0.743756, 0.49687, 15.076539], [2.432027, 5.691727, 13.887276], [0.760875, 3.414351, 13.093384], [2.413897, 1.153595, 12.585727], [0.76572, 6.353411, 11.740472], [2.420686, 4.121423, 10.942585], [0.768258, 1.870429, 10.268918], [2.422005, -0.367125, 9.509827], [0.775495, 4.831764, 8.6289], [2.429093, 2.563391, 8.1082], [0.76852, 0.28361, 7.377765], [2.444382, 5.520735, 6.05426], [0.792015, 3.197396, 6.046331], [5.671548, 5.746424, 16.455372], [4.014339, 3.479328, 17.213799], [5.679267, 1.223098, 17.740323], [4.035823, -0.939074, 18.574776], [5.671246, 4.190981, 19.353076], [4.00592, 1.968676, 20.052597], [5.668955, -0.225207, 20.778765], [4.119335, 6.271758, 0.402454], [5.774008, 4.073112, 1.131041], [4.113126, 1.844854, 1.825507], [5.769452, 6.983051, 2.615061], [4.110726, 4.818138, 3.457751], [5.76516, 2.55869, 3.977271], [4.119607, 0.277055, 4.734766], [5.700827, 2.817771, 15.158642], [4.037357, 0.490546, 15.206982], [5.728401, 5.724491, 13.827281], [4.067425, 3.4277, 13.097648], [5.717262, 1.157036, 12.593522], [4.062663, 6.351864, 11.715729], [5.726099, 4.122577, 10.941175], [4.075426, 1.871502, 10.268918], [5.728489, -0.362924, 9.503455], [4.080869, 4.833217, 8.62481], [5.733453, 2.565582, 8.106809], [4.07669, 0.285452, 7.372461], [5.749584, 5.517656, 6.031671], [4.097576, 3.194618, 6.043793], [9.024607, 5.768719, 16.553341], [7.34504, 3.47712, 17.213348], [9.027237, 1.193377, 17.780156], [7.313297, -0.939325, 18.573882], [9.001455, 4.226977, 19.355736], [7.334556, 1.968186, 20.053207], [9.015059, -0.235728, 20.739692], [7.431499, 6.27147, 0.402733], [9.079005, 4.079928, 1.134214], [7.432881, 1.844662, 1.825368], [9.075585, 6.988497, 2.622952], [7.419886, 4.817841, 3.457546], [9.069569, 2.556382, 3.986681], [7.423204, 0.277019, 4.734681], [9.00677, 2.808775, 15.153979], [7.360074, 0.487273, 15.209728], [9.027477, 5.689937, 13.886756], [7.370218, 3.428187, 13.097351], [9.021713, 1.153215, 12.58504], [7.384155, 6.351756, 11.715701], [9.031251, 4.121718, 10.942564], [7.37702, 1.871464, 10.268469], [9.034683, -0.36719, 9.51003], [7.386374, 4.833, 8.62455], [9.037694, 2.56327, 8.107507], [7.375634, 0.285227, 7.372339], [9.054456, 5.520222, 6.052027], [7.400408, 3.194946, 6.043747]]}}, {"cell": "Σ5(210) tilt boundary with one Re", "site": "in place of one Ta, 0.1 Å from site 2, 12 neighbours at 2.64–3.33 Å and the next at 4.40", "energy_from_the_grain_eV": 0.18, "k_mesh": [3, 5, 2], "energy_eV": -836246.238313685, "stress_GPa": [[1.2118, 0.003, -0.2152], [0.003, 1.3868, 0.283], [-0.2152, 0.283, 1.5464]], "total_site_moment_bohr_magnetons": 0.0, "start_made_by": "relaxation in the learned potential PET-OMat", "start_angstrom": {"symbols": ["Ta", "Ta", "Ta", "Ta", "Ta", "Ta", "Ta", "Ta", "Ta", "Ta", "Ta", "Ta", "Ta", "Ta", "Ta", "Ta", "Ta", "Ta", "Ta", "Ta", "Ta", "Ta", "Ta", "Ta", "Ta", "Ta", "Ta", "Re", "Ta", "Ta", "Ta", "Ta", "Ta", "Ta", "Ta", "Ta", "Ta", "Ta", "Ta", "Ta", "Ta", "Ta", "Ta", "Ta", "Ta", "Ta", "Ta", "Ta", "Ta", "Ta", "Ta", "Ta", "Ta", "Ta", "Ta", "Ta", "Ta", "Ta", "Ta", "Ta", "Ta", "Ta", "Ta", "Ta", "Ta", "Ta", "Ta", "Ta", "Ta", "Ta", "Ta", "Ta", "Ta", "Ta", "Ta", "Ta", "Ta", "Ta", "Ta", "Ta", "Ta", "Ta", "Ta", "Ta"], "cell": [[9.9156, 0.0, 0.0], [0.0, 7.390652, 0.0], [-0.110173, -1.354953, 21.16825]], "positions": [[2.349571, 5.765018, 16.466792], [0.714264, 3.481521, 17.219324], [2.369097, 1.218442, 17.74054], [0.709233, -0.946004, 18.585938], [2.357757, 4.188439, 19.372401], [0.705164, 1.956657, 20.073958], [2.356577, -0.234963, 20.798458], [0.808937, 6.256826, 0.423768], [2.464569, 4.058676, 1.152253], [0.805424, 1.842621, 1.862248], [2.455401, 6.976714, 2.628384], [0.801007, 4.810015, 3.442482], [2.409216, 2.533547, 4.070264], [0.795052, 0.225091, 4.737858], [2.395668, 2.848576, 15.157817], [0.741418, 0.520328, 15.17133], [2.449879, 5.745005, 13.833162], [0.772578, 3.458449, 13.088446], [2.420049, 1.185618, 12.582667], [0.777286, 6.377529, 11.695495], [2.435786, 4.131383, 10.928132], [0.778775, 1.89627, 10.251345], [2.432218, -0.341564, 9.490017], [0.784153, 4.85459, 8.648847], [2.401155, 2.569028, 8.03778], [0.786828, 0.269418, 7.351677], [2.405001, 5.43254, 6.055053], [0.792232, 3.237056, 6.054788], [5.655569, 5.763325, 16.465359], [4.019395, 3.48133, 17.220221], [5.674701, 1.2183, 17.74028], [4.015657, -0.94586, 18.583665], [5.662723, 4.185418, 19.37509], [4.009784, 1.954148, 20.074436], [5.660437, -0.236744, 20.798307], [4.1151, 6.258862, 0.425781], [5.765711, 4.062748, 1.15484], [4.102645, 1.835508, 1.858555], [5.759383, 6.963009, 2.637509], [4.089442, 4.79152, 3.481443], [5.757386, 2.531153, 3.988044], [4.094009, 0.248041, 4.742562], [5.700705, 2.84536, 15.159392], [4.046268, 0.517466, 15.177477], [5.75517, 5.741916, 13.83115], [4.0778, 3.456165, 13.089838], [5.724555, 1.182841, 12.586309], [4.081757, 6.376854, 11.697843], [5.738298, 4.135946, 10.927361], [4.075098, 1.886947, 10.259924], [5.739579, -0.351687, 9.494998], [4.074094, 4.831719, 8.615448], [5.743734, 2.56357, 8.117976], [4.088645, 0.272495, 7.371709], [5.751302, 5.509158, 6.031906], [4.125704, 3.167714, 6.052654], [8.961108, 5.764666, 16.466891], [7.325049, 3.481171, 17.219787], [8.980341, 1.217967, 17.739895], [7.31835, -0.946425, 18.583972], [8.967366, 4.188166, 19.372213], [7.315571, 1.953906, 20.074359], [8.964684, -0.235243, 20.798408], [7.418473, 6.258215, 0.425427], [9.067305, 4.057737, 1.151574], [7.423011, 1.834789, 1.857725], [9.064353, 6.976105, 2.627926], [7.428181, 4.790546, 3.478961], [9.103389, 2.53175, 4.070987], [7.411587, 0.241906, 4.740002], [9.006296, 2.848152, 15.15759], [7.35181, 0.517232, 15.173674], [9.061034, 5.744836, 13.833266], [7.382806, 3.455852, 13.089387], [9.029704, 1.185857, 12.582361], [7.388681, 6.377843, 11.698268], [9.039448, 4.132488, 10.927498], [7.398988, 1.888039, 10.259805], [9.045693, -0.34054, 9.489421], [7.410386, 4.834261, 8.613509], [9.087928, 2.57075, 8.037717], [7.397834, 0.278354, 7.369388], [9.097418, 5.43284, 6.045983], [7.373682, 3.167922, 6.051095]]}, "relaxed_by_dft_angstrom": {"symbols": ["Ta", "Ta", "Ta", "Ta", "Ta", "Ta", "Ta", "Ta", "Ta", "Ta", "Ta", "Ta", "Ta", "Ta", "Ta", "Ta", "Ta", "Ta", "Ta", "Ta", "Ta", "Ta", "Ta", "Ta", "Ta", "Ta", "Ta", "Re", "Ta", "Ta", "Ta", "Ta", "Ta", "Ta", "Ta", "Ta", "Ta", "Ta", "Ta", "Ta", "Ta", "Ta", "Ta", "Ta", "Ta", "Ta", "Ta", "Ta", "Ta", "Ta", "Ta", "Ta", "Ta", "Ta", "Ta", "Ta", "Ta", "Ta", "Ta", "Ta", "Ta", "Ta", "Ta", "Ta", "Ta", "Ta", "Ta", "Ta", "Ta", "Ta", "Ta", "Ta", "Ta", "Ta", "Ta", "Ta", "Ta", "Ta", "Ta", "Ta", "Ta", "Ta", "Ta", "Ta"], "cell": [[9.9156, 0.0, 0.0], [0.0, 7.390652, 0.0], [-0.110173, -1.354953, 21.16825]], "positions": [[2.360039, 5.750119, 16.467872], [0.721544, 3.468565, 17.217233], [2.373931, 1.210174, 17.741044], [0.716531, -0.956464, 18.58688], [2.365769, 4.184472, 19.370432], [0.710885, 1.953586, 20.072704], [2.36464, -0.236535, 20.798885], [0.815445, 6.257696, 0.43247], [2.467189, 4.058672, 1.154285], [0.812513, 1.841289, 1.867551], [2.45962, 6.978236, 2.636378], [0.806473, 4.80767, 3.419245], [2.42015, 2.549835, 4.059354], [0.811775, 0.252483, 4.742751], [2.394673, 2.832601, 15.154542], [0.741609, 0.50458, 15.145192], [2.433858, 5.736938, 13.8317], [0.762149, 3.452789, 13.089545], [2.415854, 1.182031, 12.575646], [0.767622, 6.377297, 11.696793], [2.422834, 4.129724, 10.927685], [0.771253, 1.89228, 10.243983], [2.421504, -0.345941, 9.48996], [0.777297, 4.845991, 8.668991], [2.396696, 2.578275, 8.046589], [0.770612, 0.286265, 7.356515], [2.390042, 5.433303, 6.057046], [0.791684, 3.234535, 6.050827], [5.670891, 5.755379, 16.474126], [4.026348, 3.472421, 17.219098], [5.679181, 1.212769, 17.745034], [4.02169, -0.952068, 18.584616], [5.670243, 4.18221, 19.377088], [4.014898, 1.95395, 20.075345], [5.667511, -0.235696, 20.798474], [4.120167, 6.26026, 0.432463], [5.771752, 4.064897, 1.157202], [4.113072, 1.832583, 1.86006], [5.766921, 6.975845, 2.638221], [4.094007, 4.80483, 3.478059], [5.763075, 2.546955, 3.989673], [4.114462, 0.275696, 4.746647], [5.70024, 2.828767, 15.157433], [4.046683, 0.508278, 15.173887], [5.729415, 5.724934, 13.836377], [4.067129, 3.444783, 13.088985], [5.718664, 1.177002, 12.579392], [4.073431, 6.371788, 11.696013], [5.728507, 4.131902, 10.928677], [4.072417, 1.882778, 10.250198], [5.731491, -0.351491, 9.494588], [4.066686, 4.836635, 8.617572], [5.735992, 2.572935, 8.112874], [4.079316, 0.295756, 7.369036], [5.749666, 5.523226, 6.048216], [4.11979, 3.194683, 6.050244], [8.982665, 5.750129, 16.468263], [7.332348, 3.472561, 17.21921], [8.984641, 1.210031, 17.740978], [7.326912, -0.952078, 18.584633], [8.974545, 4.184313, 19.370367], [7.322686, 1.95374, 20.07521], [8.969907, -0.236701, 20.798564], [7.427175, 6.260327, 0.43263], [9.076517, 4.058304, 1.154148], [7.427573, 1.832101, 1.859889], [9.074616, 6.977407, 2.63823], [7.432201, 4.804248, 3.47613], [9.104778, 2.549221, 4.059821], [7.419256, 0.27447, 4.74702], [9.004249, 2.832157, 15.15442], [7.350809, 0.507018, 15.172089], [9.024235, 5.735341, 13.832117], [7.372296, 3.444155, 13.088264], [9.023276, 1.181945, 12.574992], [7.377193, 6.37188, 11.696785], [9.03372, 4.130126, 10.927439], [7.385888, 1.883392, 10.250079], [9.040713, -0.344993, 9.491654], [7.406014, 4.837537, 8.615136], [9.076544, 2.578901, 8.046698], [7.382651, 0.297049, 7.369413], [9.109442, 5.433083, 6.042442], [7.378735, 3.19505, 6.050071]]}}], "run_times": ["r²SCAN equation of state in the DFT code (1 atoms): 13 s on 16 vCPUs (Intel Xeon).", "vibrations with the learned potential PET-OMat (128 atoms): 99 s on 16 vCPUs (AMD EPYC).", "search for sites, and vibrations, with the learned potential PET-OMat, 4 runs (80 to 128 atoms): 84 to 209 s each on 16 vCPUs (AMD EPYC, Intel Xeon).", "r²SCAN relaxation, 13 runs (80 to 128 atoms): 41 to 930 s each on 16 vCPUs (AMD EPYC, Intel Xeon).", "search for the boundary's structure with the learned potential PET-OMat, 3 runs (80 to 108 atoms): 35 to 61 s each on 16 vCPUs (AMD EPYC)."]}